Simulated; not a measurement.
{"material": "Sb in Al at 400 K", "family": "solutes at the grain boundaries of a chip's metals", "design": {"metal": "Al", "solute": "Sb", "kelvin": 400}, "subject": "A solute's segregation to high-angle grain boundaries of a metal", "method": "The DFT code: r²SCAN with PAW at 420 eV and Gaussian smearing of 0.2 eV, extrapolated to none, with spin where the host is Ni, and a starting spin on solutes that may keep one. One solute lies in a cube of 108 atoms, or at one of three high-angle boundaries in a periodic bicrystal of 88 to 100. The learned potential PET-OMat (or PET-MAD, for O and F in Ni) picks up to four sites at each, and DFT relaxes them. The boundaries' widths, the harmonic vibrations and the thermal expansion come from such a potential. White and Coghlan's isotherm combines the sites. Each energy is corrected, from DFT's stress, for the strain that the cell would release if the grain could swell or the boundary widen. The boundary's stiffness is the potential's.", "check_against_measurements": {"summary": "Fourteen pairs, eleven in Cu or Ni and one each in Al, Pt and Nb, were compared with tracer diffusion, Auger spectra, microanalysis and boundary energies (among them Divinski and co-workers' on Ag, Bi, Ge and Ni in Cu), whose methods can differ by 0.3 eV, and by 0.9 for Fe in Cu. The change between two solutes, which was tested only in Cu and Ni, was 0.28 eV off, against 0.46 for predicting no change (in Cu alone, 0.27 against 0.34), with 17 of 18 large changes in the right direction, and our values were on average 0.2 eV too strong, and up to 0.5, or 0.7 for Co in Nb, a metal that isn't offered because one of our boundaries in it is unsound. The measured values were about 0.6 of ours, so the error grows with the strength, and none stronger than −1.1 eV was checked outside Fe. In Fe, which isn't offered, ten pairs did worse than predicting no change (0.55 against 0.35). Six more pairs, whose measurements are probably only bounds, came out 0.2 to 0.7 eV stronger than those, and nothing checks a solute in Ag, the deepest site or the added volume. The clean boundaries' energies, which the reports print, failed a check against hot metals (0.92 J/m² in Cu, against 0.63).", "properties": {"free energy of segregation to the boundaries": {"bar": "missed, with an error in a change of 0.28 eV on the fourteen pairs that we picked after seeing the measurements and before calculating, which is just at the bar and beats the 0.46 of predicting no change, and of 0.47 eV, with 12 of 18 large changes in the right direction, under the rules as first written, where predicting no change gives 0.39", "least_change_taken_as_resolved": "0.55 eV"}}, "failed": {"a clean boundary's energy": "an error in a change of 0.60 in the logarithm, against a bar of 0.30 and 0.50 for predicting no change"}}, "limits": "Three ordered boundaries stand for a polycrystal's. The sites fill independently, so solutes neither attract nor repel one another, beyond their own images 7 to 10 Å away. Whether the solute would dissolve or precipitate isn't tested. A site is set aside if the boundary rebuilds around it and stays so without the solute. In the small cell one grain can slide about 1 Å towards a solute. Such sites are kept, and their number is rough. A solute with no preference comes out near −0.05 eV, since the sites that are counted can make several monolayers. A solute with spin starts from one state in each cell, and no lower one is sought. In test cells of non-magnetic metals, of which only Cu's had a grain boundary, other starts lowered none by more than 0.13 eV, except Co in Au (0.7 eV).", "values": [{"property": "volume that one dissolved atom adds", "value": 12.263, "unit": "Å³"}, {"property": "free energy of segregation to the boundaries", "value": -0.717, "unit": "eV"}, {"property": "segregation energy at the deepest site that was calculated", "value": -1.021, "unit": "eV"}], "free_energy_of_segregation_eV_by_kelvin": {"400": -0.717, "500": -0.73, "600": -0.739, "700": -0.744, "800": -0.747, "900": -0.75}, "report": "Al is fcc here, with a = 3.993 Å and a bulk modulus of 92 GPa.\nIn the grain, Sb (in place of one Al, 12 neighbours at 2.91 Å and the next at 3.99) changes the volume by +12.26 Å³, or +77% of one Al atom's. The learned potential PET-OMat relaxed that cell, and r²SCAN relaxed it further.\nThe energy to move one Sb from the grain to each site, without vibrations, so that a negative one attracts it. The learned potential PET-OMat picked and first relaxed these sites, and r²SCAN in the DFT code relaxed them further wherever its forces asked for that. A site's number names a place in that clean boundary, and is the same for every solute in this metal. Its count can take in other sites that are nearly alike.\n  Σ5(210) tilt, clean 0.66 J/m² at 0 K:\n    -1.02 eV, counted as 5.6 sites/nm² (in place of one Al, 0.1 Å from site 2, 12 neighbours at 2.95–3.16 Å and the next at 3.99)\n    -0.72 eV, counted as 11.2 sites/nm² (in place of one Al, 0.3 Å from site 3, 11 neighbours at 2.84–3.22 Å and the next at 3.67)\n    -0.63 eV, counted as 5.6 sites/nm² (in place of one Al, 0.2 Å from site 1, with like sites only 2.54 Å apart, 10 neighbours at 2.62–3.26 Å and the next at 3.85)\n  Σ9(221) tilt, clean 0.61 J/m² at 0 K:\n    -0.70 eV, counted as 8.4 sites/nm² (in place of one Al, 0.6 Å from site 4, with like sites only 2.82 Å apart, 14 neighbours at 2.85–3.46 Å and the next at 4.15)\n    -0.63 eV, counted as 4.2 sites/nm² (in place of one Al, with the grains slid, 14 neighbours at 2.84–3.43 Å and the next at 4.12)\n    -0.62 eV, counted as 8.4 sites/nm² (in place of one Al, with the grains slid, 8 neighbours at 2.70–3.00 Å and the next at 3.39)\n    -0.51 eV, counted as 4.2 sites/nm² (interstitial, with like sites only 2.81 Å apart, 6 neighbours at 2.67–3.01 Å and the next at 3.46)\n  Σ5(100) twist, clean 0.49 J/m² at 0 K:\n    -0.69 eV, counted as 5.0 sites/nm² (in place of one Al, 0.1 Å from site 2, 12 neighbours at 2.93–3.08 Å and the next at 3.95)\n    -0.58 eV, counted as 20.1 sites/nm² (in place of one Al, 0.2 Å from site 1, with like sites only 2.62 Å apart, 10 neighbours at 2.69–3.01 Å and the next at 3.45)\n    -0.03 eV, counted as 20.1 sites/nm² (in place of one Al, 0.2 Å from site 3, with like sites only 2.79 Å apart, 12 neighbours at 2.82–3.05 Å and the next at 3.85)\nTo the three boundaries together, at 400 K and a quarter of a monolayer, the free energy of segregation is -0.72 eV. It would be -0.72 without the vibrations and thermal expansion, which are the learned potential's, on the structures that it relaxed.", "cells": [{"cell": "clean grain", "dft_version": "0.2.0", "k_mesh": [8, 8, 8], "energy_eV": -58364.29508489518, "stress_GPa": [[-0.036, 0.0, -0.0], [0.0, -0.036, 0.0], [-0.0, 0.0, -0.036]], "total_site_moment_bohr_magnetons": 0.0, "start_made_by": "the ideal lattice", "start_angstrom": {"symbols": ["Al", "Al", "Al", "Al", "Al", "Al", "Al", "Al", "Al", "Al", "Al", "Al", "Al", "Al", "Al", "Al", "Al", "Al", "Al", "Al", "Al", "Al", "Al", "Al", "Al", "Al", "Al", "Al", "Al", "Al", "Al", "Al", "Al", "Al", "Al", "Al", "Al", "Al", "Al", "Al", "Al", "Al", "Al", "Al", "Al", "Al", "Al", "Al", "Al", "Al", "Al", "Al", "Al", "Al", "Al", "Al", "Al", "Al", "Al", "Al", "Al", "Al", "Al", "Al", "Al", "Al", "Al", "Al", "Al", "Al", "Al", "Al", "Al", "Al", "Al", "Al", "Al", "Al", "Al", "Al", "Al", "Al", "Al", "Al", "Al", "Al", "Al", "Al", "Al", "Al", "Al", "Al", "Al", "Al", "Al", "Al", "Al", "Al", "Al", "Al", "Al", "Al", "Al", "Al", "Al", "Al", "Al", "Al"], "cell": [[11.9796, 0.0, 0.0], [0.0, 11.9796, 0.0], [0.0, 0.0, 11.9796]], "positions": [[0.0, 0.0, 0.0], [0.0, 1.9966, 1.9966], [1.9966, 0.0, 1.9966], [1.9966, 1.9966, 0.0], [0.0, 0.0, 3.9932], [0.0, 1.9966, 5.9898], [1.9966, 0.0, 5.9898], [1.9966, 1.9966, 3.9932], [0.0, 0.0, 7.9864], [0.0, 1.9966, 9.983], [1.9966, 0.0, 9.983], [1.9966, 1.9966, 7.9864], [0.0, 3.9932, 0.0], [0.0, 5.9898, 1.9966], [1.9966, 3.9932, 1.9966], [1.9966, 5.9898, 0.0], [0.0, 3.9932, 3.9932], [0.0, 5.9898, 5.9898], [1.9966, 3.9932, 5.9898], [1.9966, 5.9898, 3.9932], [0.0, 3.9932, 7.9864], [0.0, 5.9898, 9.983], [1.9966, 3.9932, 9.983], [1.9966, 5.9898, 7.9864], [0.0, 7.9864, 0.0], [0.0, 9.983, 1.9966], [1.9966, 7.9864, 1.9966], [1.9966, 9.983, 0.0], [0.0, 7.9864, 3.9932], [0.0, 9.983, 5.9898], [1.9966, 7.9864, 5.9898], [1.9966, 9.983, 3.9932], [0.0, 7.9864, 7.9864], [0.0, 9.983, 9.983], [1.9966, 7.9864, 9.983], [1.9966, 9.983, 7.9864], [3.9932, 0.0, 0.0], [3.9932, 1.9966, 1.9966], [5.9898, 0.0, 1.9966], [5.9898, 1.9966, 0.0], [3.9932, 0.0, 3.9932], [3.9932, 1.9966, 5.9898], [5.9898, 0.0, 5.9898], [5.9898, 1.9966, 3.9932], [3.9932, 0.0, 7.9864], [3.9932, 1.9966, 9.983], [5.9898, 0.0, 9.983], [5.9898, 1.9966, 7.9864], [3.9932, 3.9932, 0.0], [3.9932, 5.9898, 1.9966], [5.9898, 3.9932, 1.9966], [5.9898, 5.9898, 0.0], [3.9932, 3.9932, 3.9932], [3.9932, 5.9898, 5.9898], [5.9898, 3.9932, 5.9898], [5.9898, 5.9898, 3.9932], [3.9932, 3.9932, 7.9864], [3.9932, 5.9898, 9.983], [5.9898, 3.9932, 9.983], [5.9898, 5.9898, 7.9864], [3.9932, 7.9864, 0.0], [3.9932, 9.983, 1.9966], [5.9898, 7.9864, 1.9966], [5.9898, 9.983, 0.0], [3.9932, 7.9864, 3.9932], [3.9932, 9.983, 5.9898], [5.9898, 7.9864, 5.9898], [5.9898, 9.983, 3.9932], [3.9932, 7.9864, 7.9864], [3.9932, 9.983, 9.983], [5.9898, 7.9864, 9.983], [5.9898, 9.983, 7.9864], [7.9864, 0.0, 0.0], [7.9864, 1.9966, 1.9966], [9.983, 0.0, 1.9966], [9.983, 1.9966, 0.0], [7.9864, 0.0, 3.9932], [7.9864, 1.9966, 5.9898], [9.983, 0.0, 5.9898], [9.983, 1.9966, 3.9932], [7.9864, 0.0, 7.9864], [7.9864, 1.9966, 9.983], [9.983, 0.0, 9.983], [9.983, 1.9966, 7.9864], [7.9864, 3.9932, 0.0], [7.9864, 5.9898, 1.9966], [9.983, 3.9932, 1.9966], [9.983, 5.9898, 0.0], [7.9864, 3.9932, 3.9932], [7.9864, 5.9898, 5.9898], [9.983, 3.9932, 5.9898], [9.983, 5.9898, 3.9932], [7.9864, 3.9932, 7.9864], [7.9864, 5.9898, 9.983], [9.983, 3.9932, 9.983], [9.983, 5.9898, 7.9864], [7.9864, 7.9864, 0.0], [7.9864, 9.983, 1.9966], [9.983, 7.9864, 1.9966], [9.983, 9.983, 0.0], [7.9864, 7.9864, 3.9932], [7.9864, 9.983, 5.9898], [9.983, 7.9864, 5.9898], [9.983, 9.983, 3.9932], [7.9864, 7.9864, 7.9864], [7.9864, 9.983, 9.983], [9.983, 7.9864, 9.983], [9.983, 9.983, 7.9864]]}, "relaxed_by_dft_angstrom": {"symbols": ["Al", "Al", "Al", "Al", "Al", "Al", "Al", "Al", "Al", "Al", "Al", "Al", "Al", "Al", "Al", "Al", "Al", "Al", "Al", "Al", "Al", "Al", "Al", "Al", "Al", "Al", "Al", "Al", "Al", "Al", "Al", "Al", "Al", "Al", "Al", "Al", "Al", "Al", "Al", "Al", "Al", "Al", "Al", "Al", "Al", "Al", "Al", "Al", "Al", "Al", "Al", "Al", "Al", "Al", "Al", "Al", "Al", "Al", "Al", "Al", "Al", "Al", "Al", "Al", "Al", "Al", "Al", "Al", "Al", "Al", "Al", "Al", "Al", "Al", "Al", "Al", "Al", "Al", "Al", "Al", "Al", "Al", "Al", "Al", "Al", "Al", "Al", "Al", "Al", "Al", "Al", "Al", "Al", "Al", "Al", "Al", "Al", "Al", "Al", "Al", "Al", "Al", "Al", "Al", "Al", "Al", "Al", "Al"], "cell": [[11.9796, 0.0, 0.0], [0.0, 11.9796, 0.0], [0.0, 0.0, 11.9796]], "positions": [[0.0, 0.0, -0.0], [0.0, 1.9966, 1.9966], [1.9966, 0.0, 1.9966], [1.9966, 1.9966, -0.0], [0.0, 0.0, 3.9932], [0.0, 1.9966, 5.9898], [1.9966, 0.0, 5.9898], [1.9966, 1.9966, 3.9932], [0.0, 0.0, 7.9864], [0.0, 1.9966, 9.983], [1.9966, 0.0, 9.983], [1.9966, 1.9966, 7.9864], [0.0, 3.9932, -0.0], [0.0, 5.9898, 1.9966], [1.9966, 3.9932, 1.9966], [1.9966, 5.9898, -0.0], [0.0, 3.9932, 3.9932], [0.0, 5.9898, 5.9898], [1.9966, 3.9932, 5.9898], [1.9966, 5.9898, 3.9932], [0.0, 3.9932, 7.9864], [0.0, 5.9898, 9.983], [1.9966, 3.9932, 9.983], [1.9966, 5.9898, 7.9864], [0.0, 7.9864, -0.0], [0.0, 9.983, 1.9966], [1.9966, 7.9864, 1.9966], [1.9966, 9.983, -0.0], [0.0, 7.9864, 3.9932], [0.0, 9.983, 5.9898], [1.9966, 7.9864, 5.9898], [1.9966, 9.983, 3.9932], [0.0, 7.9864, 7.9864], [0.0, 9.983, 9.983], [1.9966, 7.9864, 9.983], [1.9966, 9.983, 7.9864], [3.9932, 0.0, -0.0], [3.9932, 1.9966, 1.9966], [5.9898, 0.0, 1.9966], [5.9898, 1.9966, -0.0], [3.9932, 0.0, 3.9932], [3.9932, 1.9966, 5.9898], [5.9898, 0.0, 5.9898], [5.9898, 1.9966, 3.9932], [3.9932, 0.0, 7.9864], [3.9932, 1.9966, 9.983], [5.9898, 0.0, 9.983], [5.9898, 1.9966, 7.9864], [3.9932, 3.9932, -0.0], [3.9932, 5.9898, 1.9966], [5.9898, 3.9932, 1.9966], [5.9898, 5.9898, -0.0], [3.9932, 3.9932, 3.9932], [3.9932, 5.9898, 5.9898], [5.9898, 3.9932, 5.9898], [5.9898, 5.9898, 3.9932], [3.9932, 3.9932, 7.9864], [3.9932, 5.9898, 9.983], [5.9898, 3.9932, 9.983], [5.9898, 5.9898, 7.9864], [3.9932, 7.9864, -0.0], [3.9932, 9.983, 1.9966], [5.9898, 7.9864, 1.9966], [5.9898, 9.983, -0.0], [3.9932, 7.9864, 3.9932], [3.9932, 9.983, 5.9898], [5.9898, 7.9864, 5.9898], [5.9898, 9.983, 3.9932], [3.9932, 7.9864, 7.9864], [3.9932, 9.983, 9.983], [5.9898, 7.9864, 9.983], [5.9898, 9.983, 7.9864], [7.9864, 0.0, -0.0], [7.9864, 1.9966, 1.9966], [9.983, 0.0, 1.9966], [9.983, 1.9966, -0.0], [7.9864, 0.0, 3.9932], [7.9864, 1.9966, 5.9898], [9.983, 0.0, 5.9898], [9.983, 1.9966, 3.9932], [7.9864, 0.0, 7.9864], [7.9864, 1.9966, 9.983], [9.983, 0.0, 9.983], [9.983, 1.9966, 7.9864], [7.9864, 3.9932, -0.0], [7.9864, 5.9898, 1.9966], [9.983, 3.9932, 1.9966], [9.983, 5.9898, -0.0], [7.9864, 3.9932, 3.9932], [7.9864, 5.9898, 5.9898], [9.983, 3.9932, 5.9898], [9.983, 5.9898, 3.9932], [7.9864, 3.9932, 7.9864], [7.9864, 5.9898, 9.983], [9.983, 3.9932, 9.983], [9.983, 5.9898, 7.9864], [7.9864, 7.9864, -0.0], [7.9864, 9.983, 1.9966], [9.983, 7.9864, 1.9966], [9.983, 9.983, -0.0], [7.9864, 7.9864, 3.9932], [7.9864, 9.983, 5.9898], [9.983, 7.9864, 5.9898], [9.983, 9.983, 3.9932], [7.9864, 7.9864, 7.9864], [7.9864, 9.983, 9.983], [9.983, 7.9864, 9.983], [9.983, 9.983, 7.9864]]}}, {"cell": "grain with one Sb", "site": "in place of one Al, 12 neighbours at 2.91 Å and the next at 3.99", "energy_from_the_grain_eV": 0.0, "k_mesh": [8, 8, 8], "energy_eV": -64321.664037615286, "stress_GPa": [[-0.6908, -0.0, -0.0], [-0.0, -0.6908, -0.0], [-0.0, -0.0, -0.6908]], "total_site_moment_bohr_magnetons": 0.0, "start_made_by": "relaxation in the learned potential PET-OMat", "start_angstrom": {"symbols": ["Sb", "Al", "Al", "Al", "Al", "Al", "Al", "Al", "Al", "Al", "Al", "Al", "Al", "Al", "Al", "Al", "Al", "Al", "Al", "Al", "Al", "Al", "Al", "Al", "Al", "Al", "Al", "Al", "Al", "Al", "Al", "Al", "Al", "Al", "Al", "Al", "Al", "Al", "Al", "Al", "Al", "Al", "Al", "Al", "Al", "Al", "Al", "Al", "Al", "Al", "Al", "Al", "Al", "Al", "Al", "Al", "Al", "Al", "Al", "Al", "Al", "Al", "Al", "Al", "Al", "Al", "Al", "Al", "Al", "Al", "Al", "Al", "Al", "Al", "Al", "Al", "Al", "Al", "Al", "Al", "Al", "Al", "Al", "Al", "Al", "Al", "Al", "Al", "Al", "Al", "Al", "Al", "Al", "Al", "Al", "Al", "Al", "Al", "Al", "Al", "Al", "Al", "Al", "Al", "Al", "Al", "Al", "Al"], "cell": [[11.9796, 0.0, 0.0], [0.0, 11.9796, 0.0], [0.0, 0.0, 11.9796]], "positions": [[0.001141, 0.002503, 0.005775], [0.001141, 2.071242, 2.074514], [2.06988, 0.002503, 2.074514], [2.06988, 2.071242, 0.005775], [0.001141, 0.002503, 3.972397], [0.001141, 1.991484, 5.995575], [1.990122, 0.002503, 5.995575], [2.009246, 2.010608, 4.014961], [0.001141, 0.002503, 8.018753], [0.001141, 2.071242, 9.916636], [2.06988, 0.002503, 9.916636], [2.009246, 2.010608, 7.976189], [0.001141, 3.969125, 0.005775], [0.001141, 5.992303, 1.994756], [2.009246, 4.011689, 2.01388], [1.990122, 5.992303, 0.005775], [0.001141, 4.021385, 4.024657], [0.001141, 5.992303, 5.995575], [2.003311, 4.000226, 5.995575], [2.003311, 5.992303, 4.003498], [0.001141, 4.021385, 7.966493], [0.001141, 5.992303, 9.996394], [2.009246, 4.011689, 9.97727], [2.003311, 5.992303, 7.987652], [0.001141, 8.015481, 0.005775], [0.001141, 9.913364, 2.074514], [2.009246, 7.972917, 2.01388], [2.06988, 9.913364, 0.005775], [0.001141, 7.963222, 4.024657], [0.001141, 9.993122, 5.995575], [2.003311, 7.98438, 5.995575], [2.009246, 9.973998, 4.014961], [0.001141, 7.963222, 7.966493], [0.001141, 9.913364, 9.916636], [2.009246, 7.972917, 9.97727], [2.009246, 9.973998, 7.976189], [3.967763, 0.002503, 0.005775], [4.010328, 2.010608, 2.01388], [5.990941, 0.002503, 1.994756], [5.990941, 1.991484, 0.005775], [4.020023, 0.002503, 4.024657], [3.998865, 2.004673, 5.995575], [5.990941, 0.002503, 5.995575], [5.990941, 2.004673, 4.003498], [4.020023, 0.002503, 7.966493], [4.010328, 2.010608, 9.97727], [5.990941, 0.002503, 9.996394], [5.990941, 2.004673, 7.987652], [4.020023, 4.021385, 0.005775], [3.998865, 5.992303, 2.007945], [5.990941, 4.000226, 2.007945], [5.990941, 5.992303, 0.005775], [3.999019, 4.000381, 4.003653], [3.99602, 5.992303, 5.995575], [5.990941, 3.997382, 5.995575], [5.990941, 5.992303, 4.000654], [3.999019, 4.000381, 7.987498], [3.998865, 5.992303, 9.983206], [5.990941, 4.000226, 9.983206], [5.990941, 5.992303, 7.990496], [4.020023, 7.963222, 0.005775], [4.010328, 9.973998, 2.01388], [5.990941, 7.98438, 2.007945], [5.990941, 9.993122, 0.005775], [3.999019, 7.984226, 4.003653], [3.998865, 9.979934, 5.995575], [5.990941, 7.987224, 5.995575], [5.990941, 9.979934, 4.003498], [3.999019, 7.984226, 7.987498], [4.010328, 9.973998, 9.97727], [5.990941, 7.98438, 9.983206], [5.990941, 9.979934, 7.987652], [8.01412, 0.002503, 0.005775], [7.971555, 2.010608, 2.01388], [9.912003, 0.002503, 2.074514], [9.912003, 2.071242, 0.005775], [7.96186, 0.002503, 4.024657], [7.983018, 2.004673, 5.995575], [9.991761, 0.002503, 5.995575], [9.972637, 2.010608, 4.014961], [7.96186, 0.002503, 7.966493], [7.971555, 2.010608, 9.97727], [9.912003, 0.002503, 9.916636], [9.972637, 2.010608, 7.976189], [7.96186, 4.021385, 0.005775], [7.983018, 5.992303, 2.007945], [9.972637, 4.011689, 2.01388], [9.991761, 5.992303, 0.005775], [7.982864, 4.000381, 4.003653], [7.985863, 5.992303, 5.995575], [9.978572, 4.000226, 5.995575], [9.978572, 5.992303, 4.003498], [7.982864, 4.000381, 7.987498], [7.983018, 5.992303, 9.983206], [9.972637, 4.011689, 9.97727], [9.978572, 5.992303, 7.987652], [7.96186, 7.963222, 0.005775], [7.971555, 9.973998, 2.01388], [9.972637, 7.972917, 2.01388], [9.912003, 9.913364, 0.005775], [7.982864, 7.984226, 4.003653], [7.983018, 9.979934, 5.995575], [9.978572, 7.98438, 5.995575], [9.972637, 9.973998, 4.014961], [7.982864, 7.984226, 7.987498], [7.971555, 9.973998, 9.97727], [9.972637, 7.972917, 9.97727], [9.972637, 9.973998, 7.976189]]}, "relaxed_by_dft_angstrom": {"symbols": ["Sb", "Al", "Al", "Al", "Al", "Al", "Al", "Al", "Al", "Al", "Al", "Al", "Al", "Al", "Al", "Al", "Al", "Al", "Al", "Al", "Al", "Al", "Al", "Al", "Al", "Al", "Al", "Al", "Al", "Al", "Al", "Al", "Al", "Al", "Al", "Al", "Al", "Al", "Al", "Al", "Al", "Al", "Al", "Al", "Al", "Al", "Al", "Al", "Al", "Al", "Al", "Al", "Al", "Al", "Al", "Al", "Al", "Al", "Al", "Al", "Al", "Al", "Al", "Al", "Al", "Al", "Al", "Al", "Al", "Al", "Al", "Al", "Al", "Al", "Al", "Al", "Al", "Al", "Al", "Al", "Al", "Al", "Al", "Al", "Al", "Al", "Al", "Al", "Al", "Al", "Al", "Al", "Al", "Al", "Al", "Al", "Al", "Al", "Al", "Al", "Al", "Al", "Al", "Al", "Al", "Al", "Al", "Al"], "cell": [[11.9796, 0.0, 0.0], [0.0, 11.9796, 0.0], [0.0, 0.0, 11.9796]], "positions": [[0.001141, 0.002503, 0.005775], [0.001141, 2.061966, 2.065238], [2.060604, 0.002503, 2.065238], [2.060604, 2.061966, 0.005775], [0.001141, 0.002503, 3.993931], [0.001141, 2.000502, 5.995575], [1.99914, 0.002503, 5.995575], [2.007573, 2.008935, 4.01201], [0.001141, 0.002503, 7.997219], [0.001141, 2.061966, 9.925912], [2.060604, 0.002503, 9.925912], [2.007573, 2.008935, 7.97914], [0.001141, 3.990659, 0.005775], [0.001141, 5.992303, 2.003774], [2.007573, 4.008738, 2.012207], [1.99914, 5.992303, 0.005775], [0.001141, 4.009816, 4.013088], [0.001141, 5.992303, 5.995575], [2.00005, 3.999289, 5.995575], [2.00005, 5.992303, 4.002561], [0.001141, 4.009816, 7.978062], [0.001141, 5.992303, 9.987377], [2.007573, 4.008738, 9.978943], [2.00005, 5.992303, 7.988589], [0.001141, 7.993947, 0.005775], [0.001141, 9.92264, 2.065238], [2.007573, 7.975868, 2.012207], [2.060604, 9.92264, 0.005775], [0.001141, 7.97479, 4.013088], [0.001141, 9.984105, 5.995575], [2.00005, 7.985317, 5.995575], [2.007573, 9.975671, 4.01201], [0.001141, 7.97479, 7.978062], [0.001141, 9.92264, 9.925912], [2.007573, 7.975868, 9.978943], [2.007573, 9.975671, 7.97914], [3.989298, 0.002503, 0.005775], [4.007377, 2.008935, 2.012207], [5.990941, 0.002503, 2.003774], [5.990941, 2.000502, 0.005775], [4.008454, 0.002503, 4.013088], [3.997927, 2.001412, 5.995575], [5.990941, 0.002503, 5.995575], [5.990941, 2.001412, 4.002561], [4.008454, 0.002503, 7.978062], [4.007377, 2.008935, 9.978943], [5.990941, 0.002503, 9.987377], [5.990941, 2.001412, 7.988589], [4.008454, 4.009816, 0.005775], [3.997927, 5.992303, 2.004684], [5.990941, 3.999289, 2.004684], [5.990941, 5.992303, 0.005775], [3.998646, 4.000008, 4.00328], [3.995382, 5.992303, 5.995575], [5.990941, 3.996744, 5.995575], [5.990941, 5.992303, 4.000016], [3.998646, 4.000008, 7.98787], [3.997927, 5.992303, 9.986466], [5.990941, 3.999289, 9.986466], [5.990941, 5.992303, 7.991135], [4.008454, 7.97479, 0.005775], [4.007377, 9.975671, 2.012207], [5.990941, 7.985317, 2.004684], [5.990941, 9.984105, 0.005775], [3.998646, 7.984598, 4.00328], [3.997927, 9.983194, 5.995575], [5.990941, 7.987863, 5.995575], [5.990941, 9.983194, 4.002561], [3.998646, 7.984598, 7.98787], [4.007377, 9.975671, 9.978943], [5.990941, 7.985317, 9.986466], [5.990941, 9.983194, 7.988589], [7.992585, 0.002503, 0.005775], [7.974506, 2.008935, 2.012207], [9.921278, 0.002503, 2.065238], [9.921278, 2.061966, 0.005775], [7.973428, 0.002503, 4.013088], [7.983956, 2.001412, 5.995575], [9.982743, 0.002503, 5.995575], [9.97431, 2.008935, 4.01201], [7.973428, 0.002503, 7.978062], [7.974506, 2.008935, 9.978943], [9.921278, 0.002503, 9.925912], [9.97431, 2.008935, 7.97914], [7.973428, 4.009816, 0.005775], [7.983956, 5.992303, 2.004684], [9.97431, 4.008738, 2.012207], [9.982743, 5.992303, 0.005775], [7.983236, 4.000008, 4.00328], [7.986501, 5.992303, 5.995575], [9.981833, 3.999289, 5.995575], [9.981833, 5.992303, 4.002561], [7.983236, 4.000008, 7.98787], [7.983956, 5.992303, 9.986466], [9.97431, 4.008738, 9.978943], [9.981833, 5.992303, 7.988589], [7.973428, 7.97479, 0.005775], [7.974506, 9.975671, 2.012207], [9.97431, 7.975868, 2.012207], [9.921278, 9.92264, 0.005775], [7.983236, 7.984598, 4.00328], [7.983956, 9.983194, 5.995575], [9.981833, 7.985317, 5.995575], [9.97431, 9.975671, 4.01201], [7.983236, 7.984598, 7.98787], [7.974506, 9.975671, 9.978943], [9.97431, 7.975868, 9.978943], [9.97431, 9.975671, 7.97914]]}}, {"cell": "clean Σ5(210) tilt boundary", "dft_version": "0.2.0", "k_mesh": [6, 6, 3], "energy_eV": -47550.19484533505, "stress_GPa": [[1.1474, -0.0081, -0.0305], [-0.0081, 1.0438, -0.0202], [-0.0305, -0.0202, -0.1638]], "total_site_moment_bohr_magnetons": 0.0, "start_made_by": "relaxation in the learned potential PET-OMat", "start_angstrom": {"symbols": ["Al", "Al", "Al", "Al", "Al", "Al", "Al", "Al", "Al", "Al", "Al", "Al", "Al", "Al", "Al", "Al", "Al", "Al", "Al", "Al", "Al", "Al", "Al", "Al", "Al", "Al", "Al", "Al", "Al", "Al", "Al", "Al", "Al", "Al", "Al", "Al", "Al", "Al", "Al", "Al", "Al", "Al", "Al", "Al", "Al", "Al", "Al", "Al", "Al", "Al", "Al", "Al", "Al", "Al", "Al", "Al", "Al", "Al", "Al", "Al", "Al", "Al", "Al", "Al", "Al", "Al", "Al", "Al", "Al", "Al", "Al", "Al", "Al", "Al", "Al", "Al", "Al", "Al", "Al", "Al", "Al", "Al", "Al", "Al", "Al", "Al", "Al", "Al"], "cell": [[7.9864, 0.0, 0.0], [0.0, 8.929067, 0.0], [1.963323, -0.967316, 20.647925]], "positions": [[3.969121, 7.983656, 16.327994], [3.970422, 5.319845, 17.03033], [1.972177, 7.093885, 17.963649], [1.97211, 4.444408, 18.904418], [3.968736, 6.201106, 19.753597], [9.958331, -0.945847, 20.659217], [2.005004, 1.803582, 0.916911], [4.00163, 3.560279, 1.76609], [4.001562, 0.910802, 2.706859], [2.003317, 2.684842, 3.640178], [2.004619, 0.021032, 4.342514], [1.979569, 6.159783, 15.052795], [3.98274, 8.010216, 13.777139], [1.985715, 0.882248, 13.066823], [1.986866, 7.1207, 12.142896], [3.984285, 0.014464, 11.191094], [7.97837, 6.23461, 10.335254], [1.989455, 7.990224, 9.479414], [3.986874, 0.883988, 8.527612], [3.988024, 7.122439, 7.603685], [1.990999, -0.005528, 6.893369], [3.99417, 1.844905, 5.617713], [5.965721, 3.519122, 16.327994], [5.967022, 0.855312, 17.03033], [3.968777, 2.629352, 17.963649], [3.96871, -0.020125, 18.904418], [5.965336, 1.736572, 19.753597], [3.968531, 3.518686, 20.659217], [4.001604, 6.268115, 0.916911], [5.99823, 8.024813, 1.76609], [5.998162, 5.375336, 2.706859], [3.999917, 7.149376, 3.640178], [4.001219, 4.485565, 4.342514], [3.976169, 1.695249, 15.052795], [5.97934, 3.545683, 13.777139], [3.982315, 5.346782, 13.066823], [3.983466, 2.656167, 12.142896], [5.980885, 4.478997, 11.191094], [1.98857, 1.770077, 10.335254], [3.986055, 3.52569, 9.479414], [5.983474, 5.348521, 8.527612], [5.984624, 2.657906, 7.603685], [3.987599, 4.459005, 6.893369], [5.99077, 6.309438, 5.617713], [7.962321, 7.983656, 16.327994], [7.963622, 5.319845, 17.03033], [5.965377, 7.093885, 17.963649], [5.96531, 4.444408, 18.904418], [7.961936, 6.201106, 19.753597], [5.965131, -0.945847, 20.659217], [5.998204, 1.803582, 0.916911], [7.99483, 3.560279, 1.76609], [7.994762, 0.910802, 2.706859], [5.996517, 2.684842, 3.640178], [5.997819, 0.021032, 4.342514], [5.972769, 6.159783, 15.052795], [7.97594, 8.010216, 13.777139], [5.978915, 0.882248, 13.066823], [5.980066, 7.1207, 12.142896], [7.977485, 0.014464, 11.191094], [3.98517, 6.23461, 10.335254], [5.982655, 7.990224, 9.479414], [7.980074, 0.883988, 8.527612], [7.981224, 7.122439, 7.603685], [5.984199, -0.005528, 6.893369], [7.98737, 1.844905, 5.617713], [1.972521, 3.519122, 16.327994], [1.973822, 0.855312, 17.03033], [7.961977, 2.629352, 17.963649], [7.96191, -0.020125, 18.904418], [1.972136, 1.736572, 19.753597], [7.961731, 3.518686, 20.659217], [7.994804, 6.268115, 0.916911], [2.00503, 8.024813, 1.76609], [2.004962, 5.375336, 2.706859], [7.993117, 7.149376, 3.640178], [7.994419, 4.485565, 4.342514], [7.969369, 1.695249, 15.052795], [1.98614, 3.545683, 13.777139], [7.975515, 5.346782, 13.066823], [7.976666, 2.656167, 12.142896], [1.987685, 4.478997, 11.191094], [5.98177, 1.770077, 10.335254], [7.979255, 3.52569, 9.479414], [1.990274, 5.348521, 8.527612], [1.991424, 2.657906, 7.603685], [7.980799, 4.459005, 6.893369], [1.99757, 6.309438, 5.617713]]}, "relaxed_by_dft_angstrom": {"symbols": ["Al", "Al", "Al", "Al", "Al", "Al", "Al", "Al", "Al", "Al", "Al", "Al", "Al", "Al", "Al", "Al", "Al", "Al", "Al", "Al", "Al", "Al", "Al", "Al", "Al", "Al", "Al", "Al", "Al", "Al", "Al", "Al", "Al", "Al", "Al", "Al", "Al", "Al", "Al", "Al", "Al", "Al", "Al", "Al", "Al", "Al", "Al", "Al", "Al", "Al", "Al", "Al", "Al", "Al", "Al", "Al", "Al", "Al", "Al", "Al", "Al", "Al", "Al", "Al", "Al", "Al", "Al", "Al", "Al", "Al", "Al", "Al", "Al", "Al", "Al", "Al", "Al", "Al", "Al", "Al", "Al", "Al", "Al", "Al", "Al", "Al", "Al", "Al"], "cell": [[7.9864, 0.0, 0.0], [0.0, 8.929067, 0.0], [1.963323, -0.967316, 20.647925]], "positions": [[3.97259, 7.97898, 16.325213], [3.972203, 5.308927, 17.015453], [1.974022, 7.07277, 17.953382], [1.972997, 4.421212, 18.898987], [3.969067, 6.188509, 19.753048], [9.958331, -0.945848, 20.659217], [2.004673, 1.816178, 0.91746], [4.000743, 3.583476, 1.771521], [3.999718, 0.931918, 2.717126], [2.001537, 2.695761, 3.655055], [2.00115, 0.025707, 4.345295], [1.978063, 6.17674, 15.056726], [3.980667, 8.007582, 13.782592], [1.9841, 0.87279, 13.089037], [1.985766, 7.104908, 12.143829], [3.983712, 0.001213, 11.19996], [7.97837, 6.234611, 10.335254], [1.990027, 8.003474, 9.470548], [3.987973, 0.89978, 8.526679], [3.98964, 7.131898, 7.581471], [1.993072, -0.002894, 6.887916], [3.995676, 1.827947, 5.613782], [5.96919, 3.514447, 16.325213], [5.968803, 0.844393, 17.015453], [3.970622, 2.608236, 17.953382], [3.969597, -0.043322, 18.898987], [5.965667, 1.723976, 19.753048], [3.968531, 3.518686, 20.659217], [4.001273, 6.280712, 0.91746], [5.997343, 8.04801, 1.771521], [5.996318, 5.396451, 2.717126], [3.998137, 7.160294, 3.655055], [3.99775, 4.490241, 4.345295], [3.974663, 1.712207, 15.056726], [5.977267, 3.543048, 13.782592], [3.9807, 5.337323, 13.089037], [3.982366, 2.640374, 12.143829], [5.980312, 4.465747, 11.19996], [1.98857, 1.770077, 10.335254], [3.986627, 3.538941, 9.470548], [5.984573, 5.364313, 8.526679], [5.98624, 2.667364, 7.581471], [3.989672, 4.461639, 6.887916], [5.992276, 6.292481, 5.613782], [7.96579, 7.97898, 16.325213], [7.965403, 5.308927, 17.015453], [5.967222, 7.07277, 17.953382], [5.966197, 4.421212, 18.898987], [7.962267, 6.188509, 19.753048], [5.965131, -0.945848, 20.659217], [5.997873, 1.816178, 0.91746], [7.993943, 3.583476, 1.771521], [7.992918, 0.931918, 2.717126], [5.994737, 2.695761, 3.655055], [5.99435, 0.025707, 4.345295], [5.971263, 6.17674, 15.056726], [7.973867, 8.007582, 13.782592], [5.9773, 0.87279, 13.089037], [5.978966, 7.104908, 12.143829], [7.976912, 0.001213, 11.19996], [3.98517, 6.234611, 10.335254], [5.983227, 8.003474, 9.470548], [7.981173, 0.89978, 8.526679], [7.98284, 7.131898, 7.581471], [5.986272, -0.002894, 6.887916], [7.988876, 1.827947, 5.613782], [1.97599, 3.514447, 16.325213], [1.975603, 0.844393, 17.015453], [7.963822, 2.608236, 17.953382], [7.962797, -0.043322, 18.898987], [1.972467, 1.723976, 19.753048], [7.961731, 3.518686, 20.659217], [7.994473, 6.280712, 0.91746], [2.004143, 8.04801, 1.771521], [2.003118, 5.396451, 2.717126], [7.991337, 7.160294, 3.655055], [7.99095, 4.490241, 4.345295], [7.967863, 1.712207, 15.056726], [1.984067, 3.543048, 13.782592], [7.9739, 5.337323, 13.089037], [7.975566, 2.640374, 12.143829], [1.987112, 4.465747, 11.19996], [5.98177, 1.770077, 10.335254], [7.979827, 3.538941, 9.470548], [1.991373, 5.364313, 8.526679], [1.99304, 2.667364, 7.581471], [7.982872, 4.461639, 6.887916], [1.999076, 6.292481, 5.613782]]}}, {"cell": "Σ5(210) tilt boundary with one Sb", "site": "in place of one Al, 0.1 Å from site 2, 12 neighbours at 2.95–3.16 Å and the next at 3.99", "energy_from_the_grain_eV": -1.021, "k_mesh": [6, 6, 3], "energy_eV": -53508.581636999406, "stress_GPa": [[0.694, -0.0038, -0.0147], [-0.0038, 0.4341, -0.0241], [-0.0147, -0.0241, -0.9485]], "total_site_moment_bohr_magnetons": 0.0, "start_made_by": "relaxation in the learned potential PET-OMat", "start_angstrom": {"symbols": ["Al", "Al", "Al", "Al", "Al", "Al", "Al", "Al", "Al", "Al", "Al", "Al", "Al", "Al", "Al", "Al", "Al", "Al", "Al", "Al", "Al", "Al", "Al", "Al", "Al", "Al", "Al", "Al", "Al", "Al", "Al", "Al", "Al", "Al", "Al", "Al", "Al", "Al", "Al", "Al", "Al", "Al", "Al", "Sb", "Al", "Al", "Al", "Al", "Al", "Al", "Al", "Al", "Al", "Al", "Al", "Al", "Al", "Al", "Al", "Al", "Al", "Al", "Al", "Al", "Al", "Al", "Al", "Al", "Al", "Al", "Al", "Al", "Al", "Al", "Al", "Al", "Al", "Al", "Al", "Al", "Al", "Al", "Al", "Al", "Al", "Al", "Al", "Al"], "cell": [[7.9864, 0.0, 0.0], [0.0, 8.929067, 0.0], [1.963323, -0.967316, 20.647925]], "positions": [[3.968484, 7.976135, 16.329697], [3.970144, 5.30321, 16.999737], [1.971058, 7.068943, 17.945319], [1.971467, 4.418854, 18.88273], [3.96766, 6.186649, 19.723419], [9.948127, -0.948398, 20.645054], [2.003176, 1.809562, 0.88751], [3.995483, 3.575844, 1.744124], [3.99679, 0.934378, 2.704444], [1.999508, 2.648879, 3.617197], [1.999282, 0.001107, 4.345438], [1.974854, 6.18388, 15.073562], [3.988643, 8.017313, 13.797002], [1.986047, 0.874191, 13.118643], [1.98814, 7.109902, 12.187601], [3.997335, 0.007306, 11.223191], [7.977502, 6.236317, 10.393355], [1.993242, 8.020451, 9.533412], [3.987783, 0.915729, 8.552172], [3.956725, 7.142723, 7.686703], [1.99338, -0.015335, 6.901788], [3.992269, 1.839345, 5.621553], [5.967544, 3.511848, 16.331055], [5.965564, 0.839398, 17.008887], [3.968414, 2.600836, 17.941887], [3.968569, -0.048917, 18.886815], [5.964243, 1.71597, 19.736614], [3.966971, 3.510124, 20.621957], [4.004701, 6.274394, 0.873363], [5.99622, 8.04321, 1.785338], [5.994245, 5.366718, 2.6569], [3.962749, 7.157303, 3.561995], [3.911847, 4.468045, 4.329686], [3.973214, 1.717086, 15.06754], [5.979291, 3.544054, 13.80038], [3.983342, 5.340751, 13.12633], [3.98453, 2.641384, 12.171028], [5.983045, 4.46462, 11.243455], [1.99173, 1.772877, 10.379498], [3.985314, 3.543473, 9.507915], [5.986964, 5.348134, 8.597194], [5.987998, 2.744919, 7.59959], [3.912932, 4.453418, 6.914212], [5.991008, 6.333693, 5.622204], [7.962018, 7.978896, 16.33351], [7.96217, 5.306727, 17.01032], [5.965037, 7.068671, 17.944088], [5.965398, 4.418591, 18.882178], [7.960956, 6.189931, 19.743168], [5.972761, -0.948977, 20.645018], [5.996595, 1.809448, 0.914658], [7.996621, 3.576366, 1.744389], [7.991847, 0.934583, 2.704995], [5.992487, 2.761226, 3.650078], [5.991564, 0.124641, 4.336292], [5.971137, 6.182875, 15.065348], [7.970581, 8.016559, 13.799796], [5.979686, 0.878456, 13.107788], [5.982009, 7.113307, 12.163272], [7.969732, 0.006728, 11.224299], [3.991872, 6.236575, 10.393357], [5.98646, 8.00986, 9.467762], [7.985973, 0.916185, 8.553939], [8.02025, 7.142274, 7.688443], [5.988989, 0.111556, 6.912109], [7.989754, 1.840024, 5.621358], [1.970204, 3.511733, 16.33298], [1.973466, 0.839305, 17.009589], [7.961136, 2.599202, 17.944042], [7.961816, -0.045576, 18.894237], [1.971552, 1.7161, 19.736807], [7.960509, 3.506083, 20.625021], [7.988261, 6.274983, 0.874381], [2.002429, 8.056569, 1.722904], [2.001157, 5.381687, 2.642152], [8.025615, 7.15808, 3.563656], [8.06998, 4.468319, 4.330043], [7.966254, 1.715722, 15.067381], [1.986196, 3.544968, 13.802293], [7.97516, 5.340366, 13.125694], [7.978894, 2.64135, 12.170841], [1.99058, 4.467654, 11.246995], [5.984904, 1.774963, 10.352302], [7.987588, 3.543752, 9.508738], [1.994453, 5.360969, 8.609475], [1.99533, 2.634737, 7.627327], [8.063773, 4.45282, 6.914965], [1.999801, 6.306677, 5.62195]]}, "relaxed_by_dft_angstrom": {"symbols": ["Al", "Al", "Al", "Al", "Al", "Al", "Al", "Al", "Al", "Al", "Al", "Al", "Al", "Al", "Al", "Al", "Al", "Al", "Al", "Al", "Al", "Al", "Al", "Al", "Al", "Al", "Al", "Al", "Al", "Al", "Al", "Al", "Al", "Al", "Al", "Al", "Al", "Al", "Al", "Al", "Al", "Al", "Al", "Sb", "Al", "Al", "Al", "Al", "Al", "Al", "Al", "Al", "Al", "Al", "Al", "Al", "Al", "Al", "Al", "Al", "Al", "Al", "Al", "Al", "Al", "Al", "Al", "Al", "Al", "Al", "Al", "Al", "Al", "Al", "Al", "Al", "Al", "Al", "Al", "Al", "Al", "Al", "Al", "Al", "Al", "Al", "Al", "Al"], "cell": [[7.9864, 0.0, 0.0], [0.0, 8.929067, 0.0], [1.963323, -0.967316, 20.647925]], "positions": [[3.968601, 7.969471, 16.331138], [3.970366, 5.301311, 17.010673], [1.97011, 7.06892, 17.948699], [1.969825, 4.422899, 18.885685], [3.967245, 6.193645, 19.731275], [9.951204, -0.949703, 20.646178], [2.002504, 1.805702, 0.892009], [3.991272, 3.574942, 1.741131], [3.992593, 0.933496, 2.697083], [2.001671, 2.67123, 3.616767], [2.001658, 0.018545, 4.346796], [1.978769, 6.16888, 15.066027], [3.990413, 8.013731, 13.795625], [1.987775, 0.879717, 13.10588], [1.989425, 7.117062, 12.183343], [3.991578, 0.010603, 11.21984], [7.98112, 6.237915, 10.389714], [1.990768, 8.009943, 9.521838], [3.981199, 0.90947, 8.553173], [3.951424, 7.137442, 7.686511], [1.99235, -0.009552, 6.899681], [3.990549, 1.860811, 5.620301], [5.96513, 3.501868, 16.331006], [5.965871, 0.833733, 17.014059], [3.968711, 2.600389, 17.947929], [3.967392, -0.043026, 18.891216], [5.965804, 1.720839, 19.739528], [3.96652, 3.512782, 20.628725], [3.997783, 6.271986, 0.879989], [5.995046, 8.041636, 1.772407], [5.996139, 5.367383, 2.643593], [3.96008, 7.163071, 3.568311], [3.940108, 4.46939, 4.330672], [3.977291, 1.704951, 15.065767], [5.981493, 3.539472, 13.797909], [3.985878, 5.342409, 13.113755], [3.987562, 2.644058, 12.170253], [5.982312, 4.469983, 11.235735], [1.990011, 1.771767, 10.375177], [3.979521, 3.540969, 9.514848], [5.984104, 5.343895, 8.60641], [5.986128, 2.720496, 7.634419], [3.929426, 4.449253, 6.915811], [5.991293, 6.396473, 5.623575], [7.964221, 7.97115, 16.331443], [7.96346, 5.301736, 17.010854], [5.966432, 7.068723, 17.948806], [5.96549, 4.421989, 18.886178], [7.959682, 6.188626, 19.741896], [5.967276, -0.949425, 20.647214], [5.995784, 1.808331, 0.904434], [7.99911, 3.574399, 1.741264], [7.99812, 0.933545, 2.697], [5.994682, 2.740277, 3.618064], [5.994562, 0.133218, 4.33426], [5.974258, 6.170542, 15.06752], [7.972902, 8.013837, 13.795657], [5.981562, 0.876342, 13.093006], [5.9827, 7.111679, 12.166823], [7.973783, 0.011145, 11.220939], [3.985666, 6.237853, 10.38821], [5.984074, 8.008339, 9.484717], [7.988356, 0.908676, 8.55419], [8.019722, 7.137415, 7.687957], [5.986155, 0.117788, 6.913895], [7.992869, 1.859159, 5.622083], [1.974564, 3.502865, 16.332025], [1.974745, 0.835244, 17.013894], [7.961129, 2.600012, 17.944322], [7.961004, -0.045359, 18.894992], [1.967755, 1.721016, 19.738387], [7.960321, 3.510382, 20.63369], [7.993968, 6.272203, 0.879688], [2.001798, 8.043652, 1.737362], [2.002841, 5.376132, 2.655984], [8.028438, 7.162612, 3.569151], [8.050361, 4.469501, 4.329971], [7.968363, 1.702235, 15.063415], [1.988547, 3.543206, 13.799381], [7.976056, 5.342284, 13.115466], [7.97797, 2.645977, 12.169681], [1.989424, 4.473837, 11.242001], [5.983494, 1.776077, 10.35628], [7.988763, 3.541382, 9.514288], [1.991157, 5.349849, 8.598717], [1.992354, 2.646414, 7.635317], [8.042616, 4.448303, 6.915142], [1.99793, 6.301863, 5.621409]]}}, {"cell": "Σ5(210) tilt boundary with one Sb", "site": "in place of one Al, 0.3 Å from site 3, 11 neighbours at 2.84–3.22 Å and the next at 3.67", "energy_from_the_grain_eV": -0.72, "k_mesh": [6, 6, 3], "energy_eV": -53508.292542059855, "stress_GPa": [[0.5568, -0.0038, -0.0122], [-0.0038, 0.3341, -0.1078], [-0.0122, -0.1078, -0.7624]], "total_site_moment_bohr_magnetons": 0.0, "start_made_by": "relaxation in the learned potential PET-OMat", "start_angstrom": {"symbols": ["Al", "Al", "Al", "Al", "Al", "Al", "Al", "Al", "Al", "Al", "Al", "Al", "Al", "Al", "Al", "Al", "Al", "Al", "Al", "Al", "Al", "Al", "Al", "Al", "Al", "Al", "Al", "Al", "Al", "Al", "Al", "Al", "Al", "Al", "Al", "Sb", "Al", "Al", "Al", "Al", "Al", "Al", "Al", "Al", "Al", "Al", "Al", "Al", "Al", "Al", "Al", "Al", "Al", "Al", "Al", "Al", "Al", "Al", "Al", "Al", "Al", "Al", "Al", "Al", "Al", "Al", "Al", "Al", "Al", "Al", "Al", "Al", "Al", "Al", "Al", "Al", "Al", "Al", "Al", "Al", "Al", "Al", "Al", "Al", "Al", "Al", "Al", "Al"], "cell": [[7.9864, 0.0, 0.0], [0.0, 8.929067, 0.0], [1.963323, -0.967316, 20.647925]], "positions": [[3.975383, 7.987563, 16.320491], [3.974217, 5.329624, 16.998808], [1.986833, 7.098775, 17.986184], [1.995698, 4.429526, 18.931019], [3.972107, 6.203568, 19.761686], [9.965368, -0.930982, 20.677628], [2.00724, 1.824744, 0.928293], [4.003669, 3.591777, 1.785508], [4.000982, 0.939652, 2.723398], [2.003236, 2.699042, 3.658773], [2.00051, 0.026293, 4.336981], [1.772228, 6.185323, 15.202194], [3.977735, 8.195555, 13.781135], [1.932292, 0.852801, 13.039489], [1.972213, 7.1205, 12.105638], [3.981626, -0.03504, 11.162503], [7.976796, 6.230295, 10.284624], [1.985103, 7.99804, 9.426823], [3.985484, 0.904579, 8.497838], [3.987406, 7.125087, 7.564198], [1.995324, -0.005248, 6.867824], [3.992755, 1.824067, 5.604246], [5.987844, 3.533947, 16.342204], [5.955727, 0.869261, 17.039928], [3.974619, 2.636949, 17.963362], [3.973701, -0.022226, 18.902161], [5.964951, 1.73544, 19.773253], [3.97214, 3.525366, 20.68176], [4.002907, 6.290063, 0.932874], [5.999744, 8.058562, 1.787174], [5.995238, 5.403162, 2.72653], [3.998272, 7.165548, 3.660196], [3.994885, 4.495513, 4.349931], [3.972941, 1.813069, 15.066456], [6.112145, 3.439721, 13.79584], [3.976094, 5.34858, 13.491605], [3.979963, 2.582137, 12.157364], [5.987069, 4.447857, 11.188982], [2.002025, 1.753958, 10.290364], [3.984858, 3.550036, 9.491609], [5.989966, 5.357796, 8.499009], [5.981312, 2.666225, 7.558446], [3.988113, 4.447901, 6.888888], [5.984794, 6.284973, 5.606956], [7.966861, 8.030383, 16.379908], [7.968087, 5.305417, 17.162356], [5.960393, 7.099413, 17.985648], [5.950857, 4.430363, 18.930505], [7.965701, 6.208717, 19.800434], [5.964074, -0.93173, 20.678243], [5.999629, 1.830325, 0.934103], [7.994715, 3.58935, 1.778792], [7.993889, 0.940031, 2.724111], [5.993508, 2.702811, 3.664205], [5.99424, 0.030953, 4.340762], [6.173443, 6.18911, 15.202037], [7.971521, 7.972937, 13.804213], [6.024672, 0.851151, 13.04082], [5.987932, 7.119643, 12.105652], [7.974729, -0.025064, 11.155897], [3.98345, 6.227484, 10.307224], [5.984992, 7.998274, 9.427511], [7.979433, 0.894823, 8.492847], [7.981805, 7.131568, 7.534087], [5.979453, -0.00676, 6.87015], [7.987488, 1.825134, 5.604616], [1.963753, 3.531899, 16.343693], [1.992784, 0.867837, 17.040121], [7.966115, 2.608936, 17.983631], [7.966141, -0.031057, 18.933114], [1.980471, 1.73467, 19.769988], [7.963905, 3.530776, 20.673283], [7.997333, 6.289708, 0.934029], [2.00563, 8.053286, 1.775906], [2.005891, 5.404112, 2.723375], [7.991312, 7.164063, 3.66195], [7.993036, 4.493473, 4.333534], [7.96732, 1.647685, 15.094902], [1.840249, 3.440622, 13.796628], [7.970236, 5.335983, 13.029557], [7.972828, 2.604319, 12.023289], [1.977157, 4.44812, 11.189432], [5.964208, 1.753842, 10.290313], [7.978117, 3.53454, 9.419479], [1.981925, 5.357376, 8.498418], [1.994492, 2.667431, 7.558353], [7.980256, 4.457689, 6.862336], [2.002959, 6.286277, 5.607819]]}, "relaxed_by_dft_angstrom": {"symbols": ["Al", "Al", "Al", "Al", "Al", "Al", "Al", "Al", "Al", "Al", "Al", "Al", "Al", "Al", "Al", "Al", "Al", "Al", "Al", "Al", "Al", "Al", "Al", "Al", "Al", "Al", "Al", "Al", "Al", "Al", "Al", "Al", "Al", "Al", "Al", "Sb", "Al", "Al", "Al", "Al", "Al", "Al", "Al", "Al", "Al", "Al", "Al", "Al", "Al", "Al", "Al", "Al", "Al", "Al", "Al", "Al", "Al", "Al", "Al", "Al", "Al", "Al", "Al", "Al", "Al", "Al", "Al", "Al", "Al", "Al", "Al", "Al", "Al", "Al", "Al", "Al", "Al", "Al", "Al", "Al", "Al", "Al", "Al", "Al", "Al", "Al", "Al", "Al"], "cell": [[7.9864, 0.0, 0.0], [0.0, 8.929067, 0.0], [1.963323, -0.967316, 20.647925]], "positions": [[3.971906, 7.969856, 16.32663], [3.973889, 5.318359, 17.050722], [1.976619, 7.096803, 17.995285], [1.980528, 4.432524, 18.929215], [3.970775, 6.200142, 19.775553], [9.963689, -0.934516, 20.680105], [2.006726, 1.821216, 0.933551], [4.001946, 3.590659, 1.784647], [4.001598, 0.942884, 2.725304], [2.003624, 2.707778, 3.661996], [2.005864, 0.03577, 4.340638], [1.824557, 6.191522, 15.193996], [3.982697, 8.198147, 13.783713], [1.937602, 0.858542, 13.038292], [1.964596, 7.133289, 12.093229], [3.982261, -0.011651, 11.154105], [7.976253, 6.221029, 10.294969], [1.979515, 7.989908, 9.433241], [3.984406, 0.887981, 8.497736], [3.986564, 7.118926, 7.574055], [1.992514, -0.006717, 6.874744], [3.993153, 1.8439, 5.611122], [5.978996, 3.528566, 16.336354], [5.959495, 0.861147, 17.045548], [3.971284, 2.62924, 17.973297], [3.970764, -0.028434, 18.90833], [5.963091, 1.738934, 19.771708], [3.97019, 3.526164, 20.680474], [4.001272, 6.28549, 0.9339], [5.997662, 8.052639, 1.783844], [5.99767, 5.40609, 2.722166], [4.001991, 7.170439, 3.657706], [4.00147, 4.505738, 4.348165], [3.975834, 1.761996, 15.073063], [6.074485, 3.455101, 13.785859], [3.978198, 5.382281, 13.379674], [3.982747, 2.581918, 12.145993], [5.999777, 4.449022, 11.174703], [1.989267, 1.750806, 10.299814], [3.984038, 3.527113, 9.483472], [5.99099, 5.348758, 8.49574], [5.977177, 2.661511, 7.574962], [3.985348, 4.45047, 6.891689], [5.989027, 6.296888, 5.611084], [7.966211, 8.017346, 16.366375], [7.965395, 5.314171, 17.124395], [5.966538, 7.096811, 17.994088], [5.961682, 4.432904, 18.927151], [7.96335, 6.205551, 19.790304], [5.962041, -0.934255, 20.677916], [5.998736, 1.822673, 0.933631], [7.994649, 3.586882, 1.781563], [7.995619, 0.941498, 2.726127], [5.99703, 2.709185, 3.659881], [5.996931, 0.040361, 4.341412], [6.128152, 6.193238, 15.189945], [7.974668, 7.971015, 13.793954], [6.02631, 0.859919, 13.037687], [6.000435, 7.132384, 12.092544], [7.976144, -0.024, 11.164088], [3.98306, 6.229086, 10.275943], [5.987997, 7.989811, 9.433835], [7.976864, 0.889064, 8.505285], [7.97832, 7.125065, 7.551956], [5.978297, -0.005449, 6.874904], [7.988845, 1.835813, 5.6097], [1.966195, 3.528383, 16.338733], [1.98652, 0.861059, 17.045819], [7.96481, 2.615447, 17.967448], [7.964344, -0.02496, 18.932355], [1.977616, 1.739306, 19.77365], [7.962462, 3.52409, 20.671961], [7.996875, 6.285124, 0.937388], [2.005296, 8.050631, 1.781944], [2.006511, 5.40587, 2.727788], [7.99201, 7.172182, 3.663187], [7.994015, 4.506723, 4.339726], [7.96874, 1.654783, 15.060995], [1.886756, 3.453496, 13.787191], [7.97517, 5.331011, 13.055481], [7.97602, 2.614471, 12.065263], [1.964887, 4.448511, 11.174688], [5.976649, 1.750836, 10.300478], [7.976972, 3.526002, 9.443967], [1.976921, 5.349652, 8.495643], [1.994305, 2.661021, 7.576027], [7.978406, 4.44981, 6.873058], [1.999693, 6.294552, 5.611575]]}}, {"cell": "Σ5(210) tilt boundary with one Sb", "site": "in place of one Al, 0.2 Å from site 1, with like sites only 2.54 Å apart, 10 neighbours at 2.62–3.26 Å and the next at 3.85", "energy_from_the_grain_eV": -0.627, "k_mesh": [6, 6, 3], "energy_eV": -53508.18402238844, "stress_GPa": [[0.6132, 0.0014, -0.0048], [0.0014, 0.2622, 0.0596], [-0.0048, 0.0596, -0.9938]], "total_site_moment_bohr_magnetons": 0.0, "start_made_by": "relaxation in the learned potential PET-OMat", "start_angstrom": {"symbols": ["Al", "Al", "Al", "Al", "Al", "Al", "Al", "Al", "Al", "Al", "Al", "Al", "Sb", "Al", "Al", "Al", "Al", "Al", "Al", "Al", "Al", "Al", "Al", "Al", "Al", "Al", "Al", "Al", "Al", "Al", "Al", "Al", "Al", "Al", "Al", "Al", "Al", "Al", "Al", "Al", "Al", "Al", "Al", "Al", "Al", "Al", "Al", "Al", "Al", "Al", "Al", "Al", "Al", "Al", "Al", "Al", "Al", "Al", "Al", "Al", "Al", "Al", "Al", "Al", "Al", "Al", "Al", "Al", "Al", "Al", "Al", "Al", "Al", "Al", "Al", "Al", "Al", "Al", "Al", "Al", "Al", "Al", "Al", "Al", "Al", "Al", "Al", "Al"], "cell": [[7.9864, 0.0, 0.0], [0.0, 8.929067, 0.0], [1.963323, -0.967316, 20.647925]], "positions": [[3.962491, 7.731631, 16.54677], [3.97075, 5.143114, 16.964786], [1.919351, 6.996007, 18.027241], [1.991363, 4.350206, 18.922295], [3.96586, 6.133224, 19.754224], [9.953896, -0.990835, 20.691435], [2.001724, 1.776464, 0.950396], [4.001183, 3.543508, 1.784927], [3.995877, 0.898165, 2.729578], [1.998728, 2.666815, 3.667535], [1.995831, -0.006209, 4.342951], [1.862322, 6.077376, 15.113554], [3.988352, 8.481231, 14.066786], [1.85069, 0.97922, 12.99363], [2.0096, 7.155204, 12.147246], [3.989182, 0.080778, 11.136643], [7.983988, 6.289737, 10.30261], [1.995791, 8.048206, 9.439261], [3.992918, 0.958444, 8.484296], [3.994425, 7.170424, 7.577825], [2.000028, 0.0304, 6.874701], [3.994523, 1.829858, 5.604767], [6.073509, 3.45712, 16.340719], [5.929734, 0.774022, 17.017268], [3.968989, 2.536536, 17.954497], [3.96771, -0.081619, 18.952908], [5.956613, 1.669813, 19.771045], [3.966273, 3.466736, 20.682792], [3.994315, 6.234784, 0.939098], [5.994315, 8.009146, 1.794225], [5.990584, 5.361828, 2.733485], [3.993007, 7.130628, 3.661369], [3.989883, 4.463641, 4.348882], [3.971558, 2.235002, 15.095616], [6.040174, 3.57512, 13.768115], [3.983109, 5.414923, 13.202598], [3.985294, 2.70008, 12.150904], [5.952331, 4.523724, 11.182959], [1.995765, 1.833718, 10.274244], [3.991337, 3.596446, 9.452151], [5.983249, 5.414598, 8.515654], [5.992389, 2.713927, 7.539768], [3.994535, 4.504354, 6.885272], [5.987194, 6.293894, 5.609017], [7.961593, 7.936969, 16.333973], [7.963689, 5.262757, 17.11389], [6.011375, 6.995751, 18.020276], [5.943911, 4.351476, 18.921843], [7.958505, 6.122595, 19.821539], [5.963059, -0.991925, 20.689157], [5.994623, 1.771985, 0.931741], [7.986829, 3.541472, 1.781592], [7.98798, 0.89857, 2.732638], [5.989985, 2.667897, 3.6647], [5.988023, -0.001499, 4.345519], [6.08337, 6.073183, 15.109725], [7.977224, 8.004316, 13.776663], [6.120008, 0.977383, 12.981639], [5.965937, 7.152659, 12.141424], [7.984559, 0.033146, 11.136768], [3.989394, 6.313538, 10.371841], [5.988731, 8.047787, 9.438714], [7.98681, 0.953899, 8.489275], [7.987173, 7.17778, 7.553591], [5.989218, 0.030669, 6.875654], [7.987942, 1.830845, 5.610636], [1.871208, 3.456342, 16.339548], [2.006981, 0.774395, 17.017927], [7.962022, 2.524171, 18.016524], [7.958955, -0.099243, 18.916627], [1.977777, 1.668531, 19.769639], [7.958797, 3.471676, 20.683274], [7.994505, 6.234377, 0.940659], [2.000195, 8.005308, 1.778994], [1.999423, 5.360766, 2.725544], [7.988044, 7.130369, 3.665389], [7.987915, 4.461103, 4.340234], [7.964184, 1.625749, 15.085347], [1.923623, 3.583142, 13.766668], [7.974189, 5.379026, 13.020472], [7.98006, 2.761469, 12.004635], [2.023262, 4.526551, 11.182689], [5.985071, 1.833932, 10.270168], [7.985626, 3.613722, 9.409199], [2.003167, 5.415093, 8.514993], [1.995305, 2.713822, 7.540397], [7.987519, 4.518821, 6.868931], [2.001967, 6.293488, 5.610657]]}, "relaxed_by_dft_angstrom": {"symbols": ["Al", "Al", "Al", "Al", "Al", "Al", "Al", "Al", "Al", "Al", "Al", "Al", "Sb", "Al", "Al", "Al", "Al", "Al", "Al", "Al", "Al", "Al", "Al", "Al", "Al", "Al", "Al", "Al", "Al", "Al", "Al", "Al", "Al", "Al", "Al", "Al", "Al", "Al", "Al", "Al", "Al", "Al", "Al", "Al", "Al", "Al", "Al", "Al", "Al", "Al", "Al", "Al", "Al", "Al", "Al", "Al", "Al", "Al", "Al", "Al", "Al", "Al", "Al", "Al", "Al", "Al", "Al", "Al", "Al", "Al", "Al", "Al", "Al", "Al", "Al", "Al", "Al", "Al", "Al", "Al", "Al", "Al", "Al", "Al", "Al", "Al", "Al", "Al"], "cell": [[7.9864, 0.0, 0.0], [0.0, 8.929067, 0.0], [1.963323, -0.967316, 20.647925]], "positions": [[3.964707, 7.861299, 16.506726], [3.969472, 5.226723, 17.015138], [1.941568, 7.013863, 18.014003], [1.981341, 4.368261, 18.934074], [3.966096, 6.146236, 19.767362], [9.952642, -0.99097, 20.692885], [2.002188, 1.77417, 0.956049], [3.999812, 3.539339, 1.787868], [3.999299, 0.894553, 2.728883], [2.002656, 2.667294, 3.671119], [2.001899, -0.005354, 4.340271], [1.860546, 6.055811, 15.134153], [3.988202, 8.208694, 13.91288], [1.899051, 0.976367, 12.996908], [1.952214, 7.150969, 12.088037], [3.987531, 0.088051, 11.100299], [7.982477, 6.289485, 10.288477], [1.988055, 8.060602, 9.436412], [3.989037, 0.967039, 8.475442], [3.991125, 7.184909, 7.577021], [1.993751, 0.047609, 6.871767], [3.995663, 1.844081, 5.608477], [6.00936, 3.45673, 16.35582], [5.951577, 0.790019, 17.047847], [3.967279, 2.566149, 17.986838], [3.967015, -0.071182, 18.973291], [5.962924, 1.678004, 19.781796], [3.965927, 3.472421, 20.688223], [3.994854, 6.232527, 0.939938], [5.995548, 8.001501, 1.792699], [5.992958, 5.359517, 2.72997], [3.997216, 7.129051, 3.66132], [3.997378, 4.463473, 4.353487], [3.971185, 1.973376, 15.109597], [6.00509, 3.57068, 13.786116], [3.987624, 5.357272, 13.096692], [3.986568, 2.693733, 12.136483], [5.973501, 4.520392, 11.187633], [1.989538, 1.837184, 10.279805], [3.988658, 3.598899, 9.462005], [5.979927, 5.421502, 8.516024], [5.988159, 2.727384, 7.555751], [3.990668, 4.522112, 6.892667], [5.988799, 6.307602, 5.612929], [7.960959, 7.924813, 16.336341], [7.961741, 5.247617, 17.116498], [5.990798, 7.013188, 18.010633], [5.953017, 4.367714, 18.933863], [7.959172, 6.135079, 19.807718], [5.965623, -0.991042, 20.691285], [5.995442, 1.766424, 0.934475], [7.989922, 3.538341, 1.786822], [7.990705, 0.895366, 2.731128], [5.991509, 2.665894, 3.659675], [5.993323, 0.000732, 4.344936], [6.088058, 6.051797, 15.127506], [7.979987, 8.042717, 13.774263], [6.073009, 0.973691, 12.990745], [6.023823, 7.150522, 12.085105], [7.982103, 0.065595, 11.140266], [3.988325, 6.304165, 10.338526], [5.990494, 8.061124, 9.436803], [7.983629, 0.961358, 8.488108], [7.982864, 7.187041, 7.561291], [5.987217, 0.049841, 6.874479], [7.986833, 1.842902, 5.608235], [1.927626, 3.457665, 16.356158], [1.984731, 0.790711, 17.047754], [7.960311, 2.543656, 18.000805], [7.959305, -0.095229, 18.919327], [1.969853, 1.676764, 19.780463], [7.959458, 3.4707, 20.685086], [7.995922, 6.23215, 0.942075], [2.001364, 8.000817, 1.781498], [2.00314, 5.357826, 2.731552], [7.989835, 7.129576, 3.663363], [7.990217, 4.462064, 4.345465], [7.968158, 1.666102, 15.073833], [1.964838, 3.577001, 13.786057], [7.978152, 5.384984, 13.038353], [7.980822, 2.741074, 12.066704], [2.001659, 4.521752, 11.187938], [5.987358, 1.837097, 10.278815], [7.983015, 3.608395, 9.433615], [1.999074, 5.422147, 8.514467], [1.992312, 2.726182, 7.554192], [7.983548, 4.52891, 6.876604], [2.000136, 6.302651, 5.613351]]}}, {"cell": "clean Σ9(221) tilt boundary", "dft_version": "0.2.0", "k_mesh": [6, 6, 2], "energy_eV": -51873.95274300951, "stress_GPa": [[0.6653, -0.0, -0.0], [-0.0, 0.4298, -0.0756], [-0.0, -0.0756, -0.1205]], "total_site_moment_bohr_magnetons": 0.0, "start_made_by": "relaxation in the learned potential PET-OMat", "start_angstrom": {"symbols": ["Al", "Al", "Al", "Al", "Al", "Al", "Al", "Al", "Al", "Al", "Al", "Al", "Al", "Al", "Al", "Al", "Al", "Al", "Al", "Al", "Al", "Al", "Al", "Al", "Al", "Al", "Al", "Al", "Al", "Al", "Al", "Al", "Al", "Al", "Al", "Al", "Al", "Al", "Al", "Al", "Al", "Al", "Al", "Al", "Al", "Al", "Al", "Al", "Al", "Al", "Al", "Al", "Al", "Al", "Al", "Al", "Al", "Al", "Al", "Al", "Al", "Al", "Al", "Al", "Al", "Al", "Al", "Al", "Al", "Al", "Al", "Al", "Al", "Al", "Al", "Al", "Al", "Al", "Al", "Al", "Al", "Al", "Al", "Al", "Al", "Al", "Al", "Al", "Al", "Al", "Al", "Al", "Al", "Al", "Al", "Al"], "cell": [[8.470856, 0.0, 0.0], [0.0, 8.470856, 0.0], [-0.0, -1.976533, 22.169873]], "positions": [[0.696981, 6.234235, 17.330133], [2.10879, 0.186205, 16.924385], [0.696981, 1.96728, 18.621892], [2.10879, 4.391044, 18.980704], [0.696981, -1.683618, 19.920353], [2.10879, 0.587889, 20.543976], [0.696981, 2.988031, 21.191383], [2.10879, 5.304702, 21.759375], [0.696981, 1.185464, 0.437215], [2.10879, 3.502134, 1.005208], [0.696981, 5.902277, 1.652615], [2.10879, 8.173784, 2.276238], [0.696981, 2.099122, 3.215887], [2.10879, 4.522885, 3.574698], [0.696981, 6.30396, 5.272205], [2.10879, 0.255931, 4.866457], [0.696981, 2.575184, 16.034259], [2.10879, 4.859469, 15.412936], [0.696981, -1.197228, 14.764753], [2.10879, 1.113983, 14.130154], [0.696981, 3.473735, 13.374828], [2.10879, 5.840253, 12.779496], [0.696981, -0.286709, 12.099228], [2.10879, 2.048191, 11.437266], [0.696981, 4.441974, 10.759324], [2.10879, 6.776875, 10.097363], [0.696981, 0.649913, 9.417095], [2.10879, 3.016431, 8.821762], [0.696981, 5.376183, 8.066436], [2.10879, 7.687393, 7.431838], [0.696981, 1.630697, 6.783655], [2.10879, 3.914982, 6.162332], [3.5206, 6.234235, 17.330133], [4.932409, 0.186205, 16.924385], [3.5206, 1.96728, 18.621892], [4.932409, 4.391044, 18.980704], [3.5206, -1.683618, 19.920353], [4.932409, 0.587889, 20.543976], [3.5206, 2.988031, 21.191383], [4.932409, 5.304702, 21.759375], [3.5206, 1.185464, 0.437215], [4.932409, 3.502134, 1.005208], [3.5206, 5.902277, 1.652615], [4.932409, 8.173784, 2.276238], [3.5206, 2.099122, 3.215887], [4.932409, 4.522885, 3.574698], [3.5206, 6.30396, 5.272205], [4.932409, 0.255931, 4.866457], [3.5206, 2.575184, 16.034259], [4.932409, 4.859469, 15.412936], [3.5206, -1.197228, 14.764753], [4.932409, 1.113983, 14.130154], [3.5206, 3.473735, 13.374828], [4.932409, 5.840253, 12.779496], [3.5206, -0.286709, 12.099228], [4.932409, 2.048191, 11.437266], [3.5206, 4.441974, 10.759324], [4.932409, 6.776875, 10.097363], [3.5206, 0.649913, 9.417095], [4.932409, 3.016431, 8.821762], [3.5206, 5.376183, 8.066436], [4.932409, 7.687393, 7.431838], [3.5206, 1.630697, 6.783655], [4.932409, 3.914982, 6.162332], [6.344218, 6.234235, 17.330133], [7.756028, 0.186205, 16.924385], [6.344218, 1.96728, 18.621892], [7.756028, 4.391044, 18.980704], [6.344218, -1.683618, 19.920353], [7.756028, 0.587889, 20.543976], [6.344218, 2.988031, 21.191383], [7.756028, 5.304702, 21.759375], [6.344218, 1.185464, 0.437215], [7.756028, 3.502134, 1.005208], [6.344218, 5.902277, 1.652615], [7.756028, 8.173784, 2.276238], [6.344218, 2.099122, 3.215887], [7.756028, 4.522885, 3.574698], [6.344218, 6.30396, 5.272205], [7.756028, 0.255931, 4.866457], [6.344218, 2.575184, 16.034259], [7.756028, 4.859469, 15.412936], [6.344218, -1.197228, 14.764753], [7.756028, 1.113983, 14.130154], [6.344218, 3.473735, 13.374828], [7.756028, 5.840253, 12.779496], [6.344218, -0.286709, 12.099228], [7.756028, 2.048191, 11.437266], [6.344218, 4.441974, 10.759324], [7.756028, 6.776875, 10.097363], [6.344218, 0.649913, 9.417095], [7.756028, 3.016431, 8.821762], [6.344218, 5.376183, 8.066436], [7.756028, 7.687393, 7.431838], [6.344218, 1.630697, 6.783655], [7.756028, 3.914982, 6.162332]]}, "relaxed_by_dft_angstrom": {"symbols": ["Al", "Al", "Al", "Al", "Al", "Al", "Al", "Al", "Al", "Al", "Al", "Al", "Al", "Al", "Al", "Al", "Al", "Al", "Al", "Al", "Al", "Al", "Al", "Al", "Al", "Al", "Al", "Al", "Al", "Al", "Al", "Al", "Al", "Al", "Al", "Al", "Al", "Al", "Al", "Al", "Al", "Al", "Al", "Al", "Al", "Al", "Al", "Al", "Al", "Al", "Al", "Al", "Al", "Al", "Al", "Al", "Al", "Al", "Al", "Al", "Al", "Al", "Al", "Al", "Al", "Al", "Al", "Al", "Al", "Al", "Al", "Al", "Al", "Al", "Al", "Al", "Al", "Al", "Al", "Al", "Al", "Al", "Al", "Al", "Al", "Al", "Al", "Al", "Al", "Al", "Al", "Al", "Al", "Al", "Al", "Al"], "cell": [[8.470856, 0.0, 0.0], [0.0, 8.470856, 0.0], [0.0, -1.976533, 22.169873]], "positions": [[0.696981, 6.229001, 17.336479], [2.10879, 0.177222, 16.872557], [0.696981, 1.940327, 18.605692], [2.10879, 4.371226, 19.00581], [0.696981, -1.684727, 19.921226], [2.10879, 0.599334, 20.554629], [0.696981, 2.985345, 21.175423], [2.10879, 5.308832, 21.767718], [0.696981, 1.181334, 0.428872], [2.10879, 3.50482, 1.021167], [0.696981, 5.890831, 1.641961], [2.10879, 8.174893, 2.275364], [0.696981, 2.118939, 3.190781], [2.10879, 4.549839, 3.590899], [0.696981, 6.312944, 5.324033], [2.10879, 0.261165, 4.860111], [0.696981, 2.576846, 16.02574], [2.10879, 4.871409, 15.406802], [0.696981, -1.206397, 14.759712], [2.10879, 1.113511, 14.11714], [0.696981, 3.477314, 13.383515], [2.10879, 5.834682, 12.773413], [0.696981, -0.284554, 12.097152], [2.10879, 2.055143, 11.438552], [0.696981, 4.435023, 10.758039], [2.10879, 6.774719, 10.099438], [0.696981, 0.655483, 9.423177], [2.10879, 3.012851, 8.813076], [0.696981, 5.376655, 8.079451], [2.10879, 7.696562, 7.436878], [0.696981, 1.618757, 6.789789], [2.10879, 3.913319, 6.170851], [3.5206, 6.229001, 17.336479], [4.932409, 0.177222, 16.872557], [3.5206, 1.940327, 18.605692], [4.932409, 4.371226, 19.00581], [3.5206, -1.684727, 19.921226], [4.932409, 0.599334, 20.554629], [3.5206, 2.985345, 21.175423], [4.932409, 5.308832, 21.767718], [3.5206, 1.181334, 0.428872], [4.932409, 3.50482, 1.021167], [3.5206, 5.890831, 1.641961], [4.932409, 8.174893, 2.275364], [3.5206, 2.118939, 3.190781], [4.932409, 4.549839, 3.590899], [3.5206, 6.312944, 5.324033], [4.932409, 0.261165, 4.860111], [3.5206, 2.576846, 16.02574], [4.932409, 4.871409, 15.406802], [3.5206, -1.206397, 14.759712], [4.932409, 1.113511, 14.11714], [3.5206, 3.477314, 13.383515], [4.932409, 5.834682, 12.773413], [3.5206, -0.284554, 12.097152], [4.932409, 2.055143, 11.438552], [3.5206, 4.435023, 10.758039], [4.932409, 6.774719, 10.099438], [3.5206, 0.655483, 9.423177], [4.932409, 3.012851, 8.813076], [3.5206, 5.376655, 8.079451], [4.932409, 7.696562, 7.436878], [3.5206, 1.618757, 6.789789], [4.932409, 3.913319, 6.170851], [6.344218, 6.229001, 17.336479], [7.756028, 0.177222, 16.872557], [6.344218, 1.940327, 18.605692], [7.756028, 4.371226, 19.00581], [6.344218, -1.684727, 19.921226], [7.756028, 0.599334, 20.554629], [6.344218, 2.985345, 21.175423], [7.756028, 5.308832, 21.767718], [6.344218, 1.181334, 0.428872], [7.756028, 3.50482, 1.021167], [6.344218, 5.890831, 1.641961], [7.756028, 8.174893, 2.275364], [6.344218, 2.118939, 3.190781], [7.756028, 4.549839, 3.590899], [6.344218, 6.312944, 5.324033], [7.756028, 0.261165, 4.860111], [6.344218, 2.576846, 16.02574], [7.756028, 4.871409, 15.406802], [6.344218, -1.206397, 14.759712], [7.756028, 1.113511, 14.11714], [6.344218, 3.477314, 13.383515], [7.756028, 5.834682, 12.773413], [6.344218, -0.284554, 12.097152], [7.756028, 2.055143, 11.438552], [6.344218, 4.435023, 10.758039], [7.756028, 6.774719, 10.099438], [6.344218, 0.655483, 9.423177], [7.756028, 3.012851, 8.813076], [6.344218, 5.376655, 8.079451], [7.756028, 7.696562, 7.436878], [6.344218, 1.618757, 6.789789], [7.756028, 3.913319, 6.170851]]}}, {"cell": "Σ9(221) tilt boundary with one Sb", "site": "in place of one Al, 0.6 Å from site 4, with like sites only 2.82 Å apart, 14 neighbours at 2.85–3.46 Å and the next at 4.15", "energy_from_the_grain_eV": -0.695, "k_mesh": [6, 6, 2], "energy_eV": -57832.03495002716, "stress_GPa": [[0.0776, -0.0, -0.0], [-0.0, -0.1637, 0.082], [-0.0, 0.082, -0.5099]], "total_site_moment_bohr_magnetons": 0.0, "start_made_by": "relaxation in the learned potential PET-OMat", "start_angstrom": {"symbols": ["Al", "Al", "Al", "Al", "Al", "Al", "Al", "Al", "Al", "Al", "Al", "Al", "Al", "Al", "Al", "Al", "Al", "Al", "Al", "Al", "Al", "Al", "Al", "Al", "Al", "Al", "Al", "Al", "Al", "Al", "Al", "Al", "Al", "Al", "Al", "Al", "Al", "Al", "Al", "Al", "Al", "Al", "Al", "Al", "Al", "Al", "Al", "Al", "Al", "Al", "Al", "Al", "Al", "Al", "Al", "Al", "Al", "Al", "Al", "Al", "Al", "Al", "Al", "Al", "Al", "Al", "Al", "Sb", "Al", "Al", "Al", "Al", "Al", "Al", "Al", "Al", "Al", "Al", "Al", "Al", "Al", "Al", "Al", "Al", "Al", "Al", "Al", "Al", "Al", "Al", "Al", "Al", "Al", "Al", "Al", "Al"], "cell": [[8.470856, 0.0, 0.0], [0.0, 8.470856, 0.0], [0.0, -1.976533, 22.169873]], "positions": [[0.728697, 6.443605, 17.338327], [2.1439, 0.265773, 16.676101], [0.73326, 1.583615, 18.629346], [2.158727, 4.259813, 18.923178], [0.697945, -1.749829, 19.970489], [2.134967, 0.48383, 20.675229], [0.705219, 2.862712, 21.187619], [2.087068, 5.191245, 21.772762], [0.700871, 1.072118, 0.50654], [2.115694, 3.417256, 1.07287], [0.699821, 5.788541, 1.659389], [2.110939, 8.049852, 2.337087], [0.698948, 2.075763, 3.192133], [2.114176, 4.512345, 3.62283], [0.698462, 6.346122, 5.298544], [2.109724, 0.296042, 4.88478], [0.709562, 2.663506, 16.067046], [2.091381, 4.969821, 15.443553], [0.699687, -1.135124, 14.693179], [2.11844, 1.221625, 14.086673], [0.696566, 3.562538, 13.407884], [2.109323, 5.897291, 12.76048], [0.699498, -0.201256, 12.080448], [2.111629, 2.140625, 11.437616], [0.699113, 4.501452, 10.762182], [2.110484, 6.842733, 10.103744], [0.69862, 0.719404, 9.42291], [2.110421, 3.072875, 8.823695], [0.698566, 5.439247, 8.093373], [2.109979, 7.744592, 7.439098], [0.697741, 1.672495, 6.80321], [2.109106, 3.972737, 6.204141], [3.521544, 6.3294, 17.358233], [4.899187, 0.265773, 16.676101], [3.521544, 1.766731, 18.634892], [4.88436, 4.259813, 18.923178], [3.521544, -1.81146, 19.973479], [4.908121, 0.48383, 20.675229], [3.521544, 2.894225, 21.167843], [4.956019, 5.191245, 21.772762], [3.521544, 1.048036, 0.497709], [4.927393, 3.417256, 1.07287], [3.521544, 5.797486, 1.635571], [4.932148, 8.049852, 2.337087], [3.521544, 2.077649, 3.192245], [4.928911, 4.512345, 3.62283], [3.521544, 6.344493, 5.302361], [4.933363, 0.296042, 4.88478], [3.521544, 2.719645, 16.108807], [4.951706, 4.969821, 15.443553], [3.521544, -1.159451, 14.702582], [4.924647, 1.221625, 14.086673], [3.521544, 3.566147, 13.421175], [4.933764, 5.897291, 12.76048], [3.521544, -0.204405, 12.084031], [4.931458, 2.140625, 11.437616], [3.521544, 4.502242, 10.765607], [4.932603, 6.842733, 10.103744], [3.521544, 0.718922, 9.422067], [4.932666, 3.072875, 8.823695], [3.521544, 5.438204, 8.093668], [4.933109, 7.744592, 7.439098], [3.521544, 1.673276, 6.800635], [4.933981, 3.972737, 6.204141], [6.31439, 6.443605, 17.338327], [7.756972, 0.265553, 16.666201], [6.309827, 1.583615, 18.629346], [7.756972, 4.091445, 18.625935], [6.345142, -1.749829, 19.970489], [7.756972, 0.506812, 20.68725], [6.337868, 2.862712, 21.187619], [7.756972, 5.206811, 21.796174], [6.342216, 1.072118, 0.50654], [7.756972, 3.422421, 1.089184], [6.343266, 5.788541, 1.659389], [7.756972, 8.050846, 2.335151], [6.344139, 2.075763, 3.192133], [7.756972, 4.508138, 3.633618], [6.344626, 6.346122, 5.298544], [7.756972, 0.295519, 4.883229], [6.333525, 2.663506, 16.067046], [7.756972, 4.985756, 15.430238], [6.343401, -1.135124, 14.693179], [7.756972, 1.227069, 14.080569], [6.346522, 3.562538, 13.407884], [7.756972, 5.901909, 12.754461], [6.34359, -0.201256, 12.080448], [7.756972, 2.137954, 11.434128], [6.343974, 4.501452, 10.762182], [7.756972, 6.842917, 10.100954], [6.344468, 0.719404, 9.42291], [7.756972, 3.073229, 8.825827], [6.344521, 5.439247, 8.093373], [7.756972, 7.744976, 7.438558], [6.345346, 1.672495, 6.80321], [7.756972, 3.972781, 6.209832]]}, "relaxed_by_dft_angstrom": {"symbols": ["Al", "Al", "Al", "Al", "Al", "Al", "Al", "Al", "Al", "Al", "Al", "Al", "Al", "Al", "Al", "Al", "Al", "Al", "Al", "Al", "Al", "Al", "Al", "Al", "Al", "Al", "Al", "Al", "Al", "Al", "Al", "Al", "Al", "Al", "Al", "Al", "Al", "Al", "Al", "Al", "Al", "Al", "Al", "Al", "Al", "Al", "Al", "Al", "Al", "Al", "Al", "Al", "Al", "Al", "Al", "Al", "Al", "Al", "Al", "Al", "Al", "Al", "Al", "Al", "Al", "Al", "Al", "Sb", "Al", "Al", "Al", "Al", "Al", "Al", "Al", "Al", "Al", "Al", "Al", "Al", "Al", "Al", "Al", "Al", "Al", "Al", "Al", "Al", "Al", "Al", "Al", "Al", "Al", "Al", "Al", "Al"], "cell": [[8.470856, 0.0, 0.0], [0.0, 8.470856, 0.0], [0.0, -1.976533, 22.169873]], "positions": [[0.735295, 6.415484, 17.326659], [2.143922, 0.246739, 16.743505], [0.753996, 1.642708, 18.634218], [2.16098, 4.289551, 18.961173], [0.698337, -1.760647, 19.959012], [2.130409, 0.477339, 20.650988], [0.708577, 2.881599, 21.188292], [2.099699, 5.209019, 21.774323], [0.700465, 1.085091, 0.485536], [2.111769, 3.425047, 1.05288], [0.699722, 5.796442, 1.659158], [2.108105, 8.061415, 2.325848], [0.698429, 2.061408, 3.185954], [2.112764, 4.500998, 3.614174], [0.698047, 6.345499, 5.3095], [2.109421, 0.290159, 4.881563], [0.715849, 2.6428, 16.064774], [2.100267, 4.951049, 15.430992], [0.701548, -1.127651, 14.713414], [2.116881, 1.210106, 14.10116], [0.696071, 3.556581, 13.401426], [2.108436, 5.900348, 12.768648], [0.698828, -0.20695, 12.087207], [2.110093, 2.132435, 11.441786], [0.698842, 4.502889, 10.768135], [2.109715, 6.842087, 10.104366], [0.697797, 0.719303, 9.425789], [2.110588, 3.075545, 8.826326], [0.698652, 5.439317, 8.091939], [2.110036, 7.745304, 7.44114], [0.698392, 1.670922, 6.800371], [2.109644, 3.971981, 6.203293], [3.521544, 6.30119, 17.34474], [4.899166, 0.246739, 16.743505], [3.521544, 1.805286, 18.64275], [4.882107, 4.289551, 18.961173], [3.521544, -1.790634, 19.957134], [4.912679, 0.477339, 20.650988], [3.521544, 2.895384, 21.183753], [4.943388, 5.209019, 21.774323], [3.521544, 1.066823, 0.488633], [4.931318, 3.425047, 1.05288], [3.521544, 5.803407, 1.644001], [4.934983, 8.061415, 2.325848], [3.521544, 2.061467, 3.189362], [4.930324, 4.500998, 3.614174], [3.521544, 6.341751, 5.307705], [4.933667, 0.290159, 4.881563], [3.521544, 2.690864, 16.096476], [4.942821, 4.951049, 15.430992], [3.521544, -1.153785, 14.719022], [4.926207, 1.210106, 14.10116], [3.521544, 3.55886, 13.407957], [4.934652, 5.900348, 12.768648], [3.521544, -0.210718, 12.089428], [4.932994, 2.132435, 11.441786], [3.521544, 4.503533, 10.769176], [4.933372, 6.842087, 10.104366], [3.521544, 0.717569, 9.425413], [4.932499, 3.075545, 8.826326], [3.521544, 5.437998, 8.09411], [4.933051, 7.745304, 7.44114], [3.521544, 1.670863, 6.796723], [4.933444, 3.971981, 6.203293], [6.307792, 6.415484, 17.326659], [7.756972, 0.257598, 16.74252], [6.289092, 1.642708, 18.634218], [7.756972, 4.087617, 18.5346], [6.34475, -1.760647, 19.959012], [7.756972, 0.512529, 20.639928], [6.334511, 2.881599, 21.188292], [7.756972, 5.219588, 21.802977], [6.342623, 1.085091, 0.485536], [7.756972, 3.424679, 1.0636], [6.343365, 5.796442, 1.659158], [7.756972, 8.061333, 2.321739], [6.344659, 2.061408, 3.185954], [7.756972, 4.501278, 3.622295], [6.34504, 6.345499, 5.3095], [7.756972, 0.292635, 4.88026], [6.327239, 2.6428, 16.064774], [7.756972, 4.970602, 15.415263], [6.341539, -1.127651, 14.713414], [7.756972, 1.214029, 14.096804], [6.347017, 3.556581, 13.401426], [7.756972, 5.905993, 12.767554], [6.344259, -0.20695, 12.087207], [7.756972, 2.130276, 11.437277], [6.344245, 4.502889, 10.768135], [7.756972, 6.843373, 10.10257], [6.345291, 0.719303, 9.425789], [7.756972, 3.074778, 8.827345], [6.344436, 5.439317, 8.091939], [7.756972, 7.746555, 7.440389], [6.344696, 1.670922, 6.800371], [7.756972, 3.971456, 6.206525]]}}, {"cell": "Σ9(221) tilt boundary with one Sb", "site": "in place of one Al, with the grains slid, 14 neighbours at 2.84–3.43 Å and the next at 4.12", "energy_from_the_grain_eV": -0.63, "k_mesh": [6, 6, 2], "energy_eV": -57831.96990888599, "stress_GPa": [[0.0792, -0.0, -0.0], [-0.0, -0.1577, -0.2429], [-0.0, -0.2429, -0.5118]], "total_site_moment_bohr_magnetons": 0.0, "start_made_by": "relaxation in the learned potential PET-OMat", "start_angstrom": {"symbols": ["Al", "Al", "Al", "Al", "Al", "Al", "Al", "Al", "Al", "Al", "Al", "Al", "Al", "Al", "Al", "Al", "Al", "Al", "Al", "Al", "Al", "Al", "Al", "Al", "Al", "Al", "Al", "Al", "Al", "Al", "Al", "Al", "Al", "Al", "Al", "Al", "Al", "Al", "Al", "Al", "Al", "Al", "Al", "Al", "Al", "Al", "Al", "Al", "Al", "Al", "Al", "Al", "Al", "Al", "Al", "Al", "Al", "Al", "Al", "Al", "Al", "Al", "Sb", "Al", "Al", "Al", "Al", "Al", "Al", "Al", "Al", "Al", "Al", "Al", "Al", "Al", "Al", "Al", "Al", "Al", "Al", "Al", "Al", "Al", "Al", "Al", "Al", "Al", "Al", "Al", "Al", "Al", "Al", "Al", "Al", "Al"], "cell": [[8.470856, 0.0, 0.0], [0.0, 8.470856, 0.0], [0.0, -1.976533, 22.169873]], "positions": [[0.697856, 6.753554, 17.481925], [2.109106, 0.544084, 16.763088], [0.698348, 1.882881, 18.705128], [2.110127, 4.300382, 18.294119], [0.697954, -2.480718, 20.021979], [2.109412, -0.037283, 20.295775], [0.695467, 2.269857, 21.307671], [2.108446, 4.56781, 21.91195], [0.697429, 0.508989, 0.372248], [2.110878, 2.797813, 1.017331], [0.691089, 5.138142, 1.784325], [2.108515, 7.508532, 2.315528], [0.715567, 1.43103, 3.047109], [2.099889, 3.721379, 3.720829], [0.661693, 6.114725, 4.448551], [2.075953, -0.063213, 4.951562], [0.69758, 2.964386, 16.148357], [2.108737, 5.306637, 15.546332], [0.697464, -0.833288, 14.793085], [2.109654, 1.54287, 14.173771], [0.695403, 3.896395, 13.530602], [2.108805, 6.228388, 12.862485], [0.697799, 0.168319, 12.180343], [2.107046, 2.505964, 11.519461], [0.692011, 4.826635, 10.860796], [2.106209, 7.207803, 10.276513], [0.7186, 1.122387, 9.46247], [2.102616, 3.423073, 8.823249], [0.672397, 5.829964, 8.298291], [2.110711, 8.084555, 7.602396], [0.65055, 2.009919, 6.595288], [2.072507, 4.704256, 6.276593], [3.521542, 6.753236, 17.480608], [4.933978, 0.544084, 16.763088], [3.521542, 1.880649, 18.703063], [4.932956, 4.300382, 18.294119], [3.521542, -2.479175, 20.020696], [4.933672, -0.037283, 20.295775], [3.521542, 2.272944, 21.301921], [4.934638, 4.56781, 21.91195], [3.521542, 0.505425, 0.369297], [4.932205, 2.797813, 1.017331], [3.521542, 5.132042, 1.777452], [4.934569, 7.508532, 2.315528], [3.521542, 1.417897, 3.039915], [4.943194, 3.721379, 3.720829], [3.521542, 6.117685, 4.433598], [4.967131, -0.063213, 4.951562], [3.521542, 2.962743, 16.147297], [4.934346, 5.306637, 15.546332], [3.521542, -0.834338, 14.794232], [4.93343, 1.54287, 14.173771], [3.521542, 3.900793, 13.537883], [4.934279, 6.228388, 12.862485], [3.521542, 0.167126, 12.178904], [4.936037, 2.505964, 11.519461], [3.521542, 4.821106, 10.87333], [4.936875, 7.207803, 10.276513], [3.521542, 1.109676, 9.491218], [4.940468, 3.423073, 8.823249], [3.521542, 5.808478, 8.308161], [4.932373, 8.084555, 7.602396], [3.521542, 2.20726, 6.275154], [4.970576, 4.704256, 6.276593], [6.345228, 6.753554, 17.481925], [7.75697, 0.544656, 16.764117], [6.344736, 1.882881, 18.705128], [7.75697, 4.301062, 18.295692], [6.34513, -2.480718, 20.021979], [7.75697, -0.03837, 20.290487], [6.347617, 2.269857, 21.307671], [7.75697, 4.569566, 21.917388], [6.345655, 0.508989, 0.372248], [7.75697, 2.793831, 1.027236], [6.351995, 5.138142, 1.784325], [7.75697, 7.530756, 2.324966], [6.327516, 1.43103, 3.047109], [7.75697, 3.673917, 3.744232], [6.38139, 6.114725, 4.448551], [7.75697, 0.04775, 4.972875], [6.345503, 2.964386, 16.148357], [7.75697, 5.307925, 15.54665], [6.345619, -0.833288, 14.793085], [7.75697, 1.543069, 14.174822], [6.347681, 3.896395, 13.530602], [7.75697, 6.227768, 12.861128], [6.345285, 0.168319, 12.180343], [7.75697, 2.494399, 11.499743], [6.351073, 4.826635, 10.860796], [7.75697, 7.235867, 10.271606], [6.324484, 1.122387, 9.46247], [7.75697, 3.395621, 8.810214], [6.370687, 5.829964, 8.298291], [7.75697, 8.137269, 7.607564], [6.392534, 2.009919, 6.595288], [7.75697, 4.500955, 6.285197]]}, "relaxed_by_dft_angstrom": {"symbols": ["Al", "Al", "Al", "Al", "Al", "Al", "Al", "Al", "Al", "Al", "Al", "Al", "Al", "Al", "Al", "Al", "Al", "Al", "Al", "Al", "Al", "Al", "Al", "Al", "Al", "Al", "Al", "Al", "Al", "Al", "Al", "Al", "Al", "Al", "Al", "Al", "Al", "Al", "Al", "Al", "Al", "Al", "Al", "Al", "Al", "Al", "Al", "Al", "Al", "Al", "Al", "Al", "Al", "Al", "Al", "Al", "Al", "Al", "Al", "Al", "Al", "Al", "Sb", "Al", "Al", "Al", "Al", "Al", "Al", "Al", "Al", "Al", "Al", "Al", "Al", "Al", "Al", "Al", "Al", "Al", "Al", "Al", "Al", "Al", "Al", "Al", "Al", "Al", "Al", "Al", "Al", "Al", "Al", "Al", "Al", "Al"], "cell": [[8.470856, 0.0, 0.0], [0.0, 8.470856, 0.0], [0.0, -1.976533, 22.169873]], "positions": [[0.696635, 6.750588, 17.462116], [2.10822, 0.55936, 16.816484], [0.69705, 1.90561, 18.728724], [2.10986, 4.314373, 18.241538], [0.697684, -2.497057, 20.003836], [2.110343, -0.072842, 20.317383], [0.696154, 2.280737, 21.326317], [2.109382, 4.58373, 21.912086], [0.69877, 0.512648, 0.371102], [2.111459, 2.804903, 1.004375], [0.693163, 5.162101, 1.789358], [2.108, 7.504938, 2.34078], [0.704729, 1.413449, 3.053545], [2.096392, 3.707721, 3.695954], [0.664008, 6.129266, 4.420083], [2.067147, -0.028998, 4.96052], [0.697342, 2.954564, 16.154242], [2.109793, 5.290222, 15.534576], [0.697033, -0.820148, 14.80113], [2.111146, 1.536593, 14.181417], [0.696558, 3.894244, 13.509354], [2.110224, 6.238905, 12.859657], [0.698821, 0.154984, 12.176666], [2.108611, 2.494038, 11.519168], [0.697433, 4.839283, 10.849121], [2.107021, 7.204802, 10.251338], [0.708188, 1.108847, 9.478315], [2.102954, 3.430757, 8.838565], [0.677679, 5.829561, 8.265426], [2.106314, 8.094022, 7.600112], [0.647605, 2.015568, 6.681147], [2.050579, 4.641427, 6.269758], [3.521542, 6.752386, 17.464225], [4.934863, 0.55936, 16.816484], [3.521542, 1.902601, 18.726404], [4.933224, 4.314373, 18.241538], [3.521542, -2.498655, 20.004126], [4.932741, -0.072842, 20.317383], [3.521542, 2.28253, 21.32033], [4.933702, 4.58373, 21.912086], [3.521542, 0.507641, 0.370242], [4.931625, 2.804903, 1.004375], [3.521542, 5.155602, 1.788256], [4.935083, 7.504938, 2.34078], [3.521542, 1.394723, 3.046394], [4.946691, 3.707721, 3.695954], [3.521542, 6.120918, 4.424958], [4.975937, -0.028998, 4.96052], [3.521542, 2.952634, 16.153863], [4.933291, 5.290222, 15.534576], [3.521542, -0.82198, 14.804963], [4.931938, 1.536593, 14.181417], [3.521542, 3.895963, 13.516978], [4.93286, 6.238905, 12.859657], [3.521542, 0.154374, 12.172872], [4.934472, 2.494038, 11.519168], [3.521542, 4.838354, 10.858688], [4.936063, 7.204802, 10.251338], [3.521542, 1.101254, 9.505919], [4.94013, 3.430757, 8.838565], [3.521542, 5.812132, 8.260798], [4.93677, 8.094022, 7.600112], [3.521542, 2.207776, 6.261059], [4.992505, 4.641427, 6.269758], [6.346449, 6.750588, 17.462116], [7.75697, 0.559364, 16.814725], [6.346034, 1.90561, 18.728724], [7.75697, 4.313803, 18.243405], [6.3454, -2.497057, 20.003836], [7.75697, -0.072173, 20.313696], [6.34693, 2.280737, 21.326317], [7.75697, 4.58639, 21.910605], [6.344314, 0.512648, 0.371102], [7.75697, 2.8024, 1.007973], [6.34992, 5.162101, 1.789358], [7.75697, 7.527366, 2.3475], [6.338355, 1.413449, 3.053545], [7.75697, 3.680409, 3.707417], [6.379076, 6.129266, 4.420083], [7.75697, 0.083578, 4.988945], [6.345742, 2.954564, 16.154242], [7.75697, 5.29141, 15.534431], [6.346051, -0.820148, 14.80113], [7.75697, 1.538901, 14.181393], [6.346526, 3.894244, 13.509354], [7.75697, 6.238371, 12.859087], [6.344262, 0.154984, 12.176666], [7.75697, 2.485895, 11.506039], [6.345651, 4.839283, 10.849121], [7.75697, 7.223605, 10.253567], [6.334896, 1.108847, 9.478315], [7.75697, 3.416382, 8.844128], [6.365405, 5.829561, 8.265426], [7.75697, 8.116864, 7.605977], [6.395479, 2.015568, 6.681147], [7.75697, 4.474837, 6.277599]]}}, {"cell": "Σ9(221) tilt boundary with one Sb", "site": "in place of one Al, with the grains slid, 8 neighbours at 2.70–3.00 Å and the next at 3.39", "energy_from_the_grain_eV": -0.621, "k_mesh": [6, 6, 2], "energy_eV": -57831.952579360346, "stress_GPa": [[0.1773, -0.0, -0.0], [-0.0, -0.1123, -0.1994], [-0.0, -0.1994, -0.6974]], "total_site_moment_bohr_magnetons": 0.0, "start_made_by": "relaxation in the learned potential PET-OMat", "start_angstrom": {"symbols": ["Al", "Al", "Al", "Al", "Al", "Al", "Al", "Al", "Al", "Al", "Al", "Al", "Al", "Al", "Al", "Al", "Al", "Al", "Al", "Al", "Al", "Al", "Al", "Al", "Al", "Al", "Al", "Al", "Al", "Al", "Al", "Al", "Sb", "Al", "Al", "Al", "Al", "Al", "Al", "Al", "Al", "Al", "Al", "Al", "Al", "Al", "Al", "Al", "Al", "Al", "Al", "Al", "Al", "Al", "Al", "Al", "Al", "Al", "Al", "Al", "Al", "Al", "Al", "Al", "Al", "Al", "Al", "Al", "Al", "Al", "Al", "Al", "Al", "Al", "Al", "Al", "Al", "Al", "Al", "Al", "Al", "Al", "Al", "Al", "Al", "Al", "Al", "Al", "Al", "Al", "Al", "Al", "Al", "Al", "Al", "Al"], "cell": [[8.470856, 0.0, 0.0], [0.0, 8.470856, 0.0], [0.0, -1.976533, 22.169873]], "positions": [[0.642937, 6.593333, 17.370321], [2.084753, 0.518757, 16.592866], [0.680989, 1.582327, 18.695481], [2.09526, 3.926076, 19.016942], [0.691346, -2.330467, 19.990824], [2.107499, 0.037674, 20.555066], [0.687848, 2.490152, 21.23054], [2.081456, 4.738085, 21.972847], [0.696076, 0.626757, 0.447151], [2.10526, 2.999694, 0.997528], [0.690532, 5.329099, 1.790616], [2.106461, 7.645181, 2.426536], [0.698163, 1.627466, 3.022158], [2.108057, 3.916587, 3.667622], [0.69524, 6.267033, 4.674068], [2.106713, 0.217344, 4.947935], [0.714231, 2.957746, 16.236468], [2.087596, 5.204772, 15.393784], [0.711862, -0.913513, 14.706635], [2.114385, 1.534634, 14.106042], [0.683981, 3.813275, 13.440477], [2.107985, 6.158229, 12.752742], [0.696826, 0.09857, 12.119174], [2.106392, 2.434829, 11.433484], [0.693935, 4.768763, 10.76517], [2.106396, 7.142118, 10.169057], [0.697475, 1.032513, 9.424325], [2.10886, 3.342374, 8.784779], [0.697002, 5.761461, 8.155889], [2.109677, 8.045527, 7.523071], [0.698032, 1.958576, 6.657752], [2.109407, 4.385837, 6.248394], [3.521543, 6.585252, 17.515052], [4.958333, 0.518757, 16.592866], [3.521543, 1.542982, 18.691315], [4.947827, 3.926076, 19.016942], [3.521543, -2.357803, 20.167642], [4.935588, 0.037674, 20.555066], [3.521543, 2.49164, 21.234721], [4.961631, 4.738085, 21.972847], [3.521543, 0.636472, 0.502668], [4.937826, 2.999694, 0.997528], [3.521543, 5.330677, 1.781128], [4.936626, 7.645181, 2.426536], [3.521543, 1.637699, 3.047074], [4.93503, 3.916587, 3.667622], [3.521543, 6.26589, 4.673062], [4.936374, 0.217344, 4.947935], [3.521543, 2.994263, 16.277277], [4.955491, 5.204772, 15.393784], [3.521543, -0.861699, 14.641273], [4.928702, 1.534634, 14.106042], [3.521543, 3.828119, 13.444066], [4.935102, 6.158229, 12.752742], [3.521543, 0.10918, 12.080487], [4.936695, 2.434829, 11.433484], [3.521543, 4.766102, 10.765528], [4.936691, 7.142118, 10.169057], [3.521543, 1.037017, 9.41456], [4.934226, 3.342374, 8.784779], [3.521543, 5.760007, 8.15673], [4.93341, 8.045527, 7.523071], [3.521543, 1.959877, 6.648897], [4.93368, 4.385837, 6.248394], [6.40015, 6.593333, 17.370321], [7.756971, 0.430891, 16.645842], [6.362098, 1.582327, 18.695481], [7.756971, 4.16007, 18.489053], [6.351741, -2.330467, 19.990824], [7.756971, 0.050734, 20.543815], [6.355239, 2.490152, 21.23054], [7.756971, 4.762121, 21.927254], [6.347011, 0.626757, 0.447151], [7.756971, 2.992946, 1.00639], [6.352555, 5.329099, 1.790616], [7.756971, 7.648759, 2.412003], [6.344924, 1.627466, 3.022158], [7.756971, 3.906789, 3.67914], [6.347847, 6.267033, 4.674068], [7.756971, 0.221682, 4.945831], [6.328855, 2.957746, 16.236468], [7.756971, 5.185087, 15.4618], [6.331225, -0.913513, 14.706635], [7.756971, 1.497937, 14.152083], [6.359106, 3.813275, 13.440477], [7.756971, 6.160332, 12.783207], [6.346261, 0.09857, 12.119174], [7.756971, 2.423193, 11.44158], [6.349152, 4.768763, 10.76517], [7.756971, 7.144141, 10.17968], [6.345612, 1.032513, 9.424325], [7.756971, 3.339677, 8.788523], [6.346085, 5.761461, 8.155889], [7.756971, 8.045841, 7.522888], [6.345055, 1.958576, 6.657752], [7.756971, 4.384541, 6.25313]]}, "relaxed_by_dft_angstrom": {"symbols": ["Al", "Al", "Al", "Al", "Al", "Al", "Al", "Al", "Al", "Al", "Al", "Al", "Al", "Al", "Al", "Al", "Al", "Al", "Al", "Al", "Al", "Al", "Al", "Al", "Al", "Al", "Al", "Al", "Al", "Al", "Al", "Al", "Sb", "Al", "Al", "Al", "Al", "Al", "Al", "Al", "Al", "Al", "Al", "Al", "Al", "Al", "Al", "Al", "Al", "Al", "Al", "Al", "Al", "Al", "Al", "Al", "Al", "Al", "Al", "Al", "Al", "Al", "Al", "Al", "Al", "Al", "Al", "Al", "Al", "Al", "Al", "Al", "Al", "Al", "Al", "Al", "Al", "Al", "Al", "Al", "Al", "Al", "Al", "Al", "Al", "Al", "Al", "Al", "Al", "Al", "Al", "Al", "Al", "Al", "Al", "Al"], "cell": [[8.470856, 0.0, 0.0], [0.0, 8.470856, 0.0], [0.0, -1.976533, 22.169873]], "positions": [[0.640987, 6.599176, 17.365271], [2.086982, 0.515746, 16.655502], [0.680738, 1.621238, 18.698158], [2.095059, 3.932829, 19.033012], [0.686301, -2.314907, 19.98674], [2.10115, 0.046311, 20.553492], [0.689474, 2.500936, 21.235418], [2.09033, 4.760057, 21.948802], [0.69789, 0.642963, 0.448136], [2.105926, 3.011414, 0.993043], [0.691325, 5.350124, 1.780159], [2.106644, 7.65632, 2.433544], [0.698135, 1.611356, 3.046232], [2.108582, 3.909833, 3.646999], [0.694975, 6.272988, 4.605802], [2.107147, 0.229476, 4.963204], [0.715977, 2.925956, 16.22209], [2.081747, 5.172344, 15.397985], [0.709162, -0.917033, 14.719117], [2.114028, 1.51338, 14.120053], [0.687221, 3.805493, 13.436614], [2.108173, 6.152401, 12.766344], [0.698155, 0.08165, 12.122977], [2.105434, 2.421292, 11.440956], [0.694856, 4.768836, 10.773227], [2.106228, 7.131624, 10.165355], [0.696644, 1.021313, 9.433243], [2.109213, 3.346296, 8.796601], [0.696387, 5.747753, 8.151464], [2.109671, 8.032382, 7.524915], [0.698564, 1.96938, 6.686701], [2.106814, 4.383505, 6.236209], [3.521543, 6.571544, 17.457465], [4.956105, 0.515746, 16.655502], [3.521543, 1.576597, 18.701471], [4.948027, 3.932829, 19.033012], [3.521543, -2.322916, 20.122631], [4.941937, 0.046311, 20.553492], [3.521543, 2.497821, 21.24082], [4.952756, 4.760057, 21.948802], [3.521543, 0.64964, 0.491369], [4.937161, 3.011414, 0.993043], [3.521543, 5.352101, 1.777059], [4.936442, 7.65632, 2.433544], [3.521543, 1.621174, 3.062868], [4.934504, 3.909833, 3.646999], [3.521543, 6.277116, 4.624107], [4.935939, 0.229476, 4.963204], [3.521543, 2.95682, 16.259063], [4.96134, 5.172344, 15.397985], [3.521543, -0.864146, 14.642972], [4.929059, 1.51338, 14.120053], [3.521543, 3.8166, 13.434322], [4.934914, 6.152401, 12.766344], [3.521543, 0.093635, 12.087112], [4.937653, 2.421292, 11.440956], [3.521543, 4.767881, 10.771022], [4.936858, 7.131624, 10.165355], [3.521543, 1.026524, 9.423052], [4.933874, 3.346296, 8.796601], [3.521543, 5.745356, 8.148502], [4.933416, 8.032382, 7.524915], [3.521543, 1.97307, 6.680408], [4.936273, 4.383505, 6.236209], [6.402099, 6.599176, 17.365271], [7.756971, 0.441282, 16.693613], [6.362348, 1.621238, 18.698158], [7.756971, 4.178622, 18.416319], [6.356786, -2.314907, 19.98674], [7.756971, 0.061815, 20.535816], [6.353613, 2.500936, 21.235418], [7.756971, 4.774353, 21.916453], [6.345196, 0.642963, 0.448136], [7.756971, 3.000469, 0.999811], [6.351762, 5.350124, 1.780159], [7.756971, 7.66124, 2.417502], [6.344951, 1.611356, 3.046232], [7.756971, 3.899232, 3.655729], [6.348111, 6.272988, 4.605802], [7.756971, 0.232421, 4.961661], [6.327109, 2.925956, 16.22209], [7.756971, 5.168789, 15.469278], [6.333924, -0.917033, 14.719117], [7.756971, 1.48164, 14.158137], [6.355866, 3.805493, 13.436614], [7.756971, 6.153876, 12.792831], [6.344931, 0.08165, 12.122977], [7.756971, 2.40975, 11.449465], [6.348231, 4.768836, 10.773227], [7.756971, 7.135771, 10.175371], [6.346442, 1.021313, 9.433243], [7.756971, 3.342957, 8.799], [6.3467, 5.747753, 8.151464], [7.756971, 8.033792, 7.525158], [6.344522, 1.96938, 6.686701], [7.756971, 4.382346, 6.240071]]}}, {"cell": "Σ9(221) tilt boundary with one Sb", "site": "interstitial, with like sites only 2.81 Å apart, 6 neighbours at 2.67–3.01 Å and the next at 3.46", "energy_from_the_grain_eV": -0.507, "k_mesh": [6, 6, 2], "energy_eV": -58372.031996853926, "stress_GPa": [[-0.668, -0.0, -0.0], [-0.0, -1.4155, -0.0392], [-0.0, -0.0392, -2.3486]], "total_site_moment_bohr_magnetons": 0.0, "start_made_by": "relaxation in the learned potential PET-OMat", "start_angstrom": {"symbols": ["Al", "Al", "Al", "Al", "Al", "Al", "Al", "Al", "Al", "Al", "Al", "Al", "Al", "Al", "Al", "Al", "Al", "Al", "Al", "Al", "Al", "Al", "Al", "Al", "Al", "Al", "Al", "Al", "Al", "Al", "Al", "Al", "Al", "Al", "Al", "Al", "Al", "Al", "Al", "Al", "Al", "Al", "Al", "Al", "Al", "Al", "Al", "Al", "Al", "Al", "Al", "Al", "Al", "Al", "Al", "Al", "Al", "Al", "Al", "Al", "Al", "Al", "Al", "Al", "Al", "Al", "Al", "Al", "Al", "Al", "Al", "Al", "Al", "Al", "Al", "Al", "Al", "Al", "Al", "Al", "Al", "Al", "Al", "Al", "Al", "Al", "Al", "Al", "Al", "Al", "Al", "Al", "Al", "Al", "Al", "Al", "Sb"], "cell": [[8.470856, 0.0, 0.0], [0.0, 8.470856, 0.0], [0.0, -1.976533, 22.169873]], "positions": [[0.701388, 6.259311, 17.298384], [1.998798, 0.177128, 16.507264], [0.742726, 1.68624, 18.60478], [1.191542, 4.538169, 19.448253], [0.681251, -1.360768, 19.905339], [2.117716, 0.747208, 20.805317], [0.683879, 2.981987, 21.425582], [2.10035, 5.455827, 21.852422], [0.692346, 1.267641, 0.514109], [2.119081, 3.573896, 1.235514], [0.688257, 6.043012, 1.716919], [2.108524, 8.302609, 2.34079], [0.702872, 2.253242, 3.434742], [2.110087, 4.737676, 3.654444], [0.697857, 6.32184, 5.439366], [2.111173, 0.230839, 4.905817], [0.725632, 2.526637, 15.904597], [2.130462, 4.878976, 15.354357], [0.676972, -1.271846, 14.62312], [2.100929, 1.074972, 13.923932], [0.700294, 3.457738, 13.324376], [2.108051, 5.784457, 12.695116], [0.693933, -0.32135, 12.007382], [2.109394, 2.036603, 11.354076], [0.69952, 4.390614, 10.699248], [2.108365, 6.726551, 10.054616], [0.695543, 0.629118, 9.393521], [2.108602, 2.982568, 8.761981], [0.697749, 5.324372, 8.053299], [2.108786, 7.67333, 7.463764], [0.696578, 1.584956, 6.783547], [2.108437, 3.84756, 6.128622], [3.521073, 6.502495, 17.334714], [5.043348, 0.177128, 16.507264], [3.521073, 0.986202, 18.540612], [5.850604, 4.538169, 19.448253], [3.521073, -1.552211, 19.991496], [4.92443, 0.747208, 20.805317], [3.521073, 3.099638, 21.220399], [4.941796, 5.455827, 21.852422], [3.521073, 1.287686, 0.543288], [4.923065, 3.573896, 1.235514], [3.521073, 6.002011, 1.678756], [4.933622, 8.302609, 2.34079], [3.521073, 2.251043, 3.428905], [4.932059, 4.737676, 3.654444], [3.521073, 6.322036, 5.44008], [4.930973, 0.230839, 4.905817], [3.521073, 2.452815, 15.86625], [4.911684, 4.878976, 15.354357], [3.521073, -1.254567, 14.638569], [4.941217, 1.074972, 13.923932], [3.521073, 3.452211, 13.318221], [4.934095, 5.784457, 12.695116], [3.521073, -0.335398, 12.003746], [4.932752, 2.036603, 11.354076], [3.521073, 4.395587, 10.700579], [4.933781, 6.726551, 10.054616], [3.521073, 0.627515, 9.392081], [4.933544, 2.982568, 8.761981], [3.521073, 5.323532, 8.05208], [4.93336, 7.67333, 7.463764], [3.521073, 1.586976, 6.787034], [4.933709, 3.84756, 6.128622], [6.340758, 6.259311, 17.298384], [7.756501, 0.10966, 16.746185], [6.29942, 1.68624, 18.60478], [7.756501, 3.857791, 17.778922], [6.360895, -1.360768, 19.905339], [7.756501, 0.776744, 20.762463], [6.358267, 2.981987, 21.425582], [7.756501, 5.425807, 21.697933], [6.3498, 1.267641, 0.514109], [7.756501, 3.535494, 1.272539], [6.353889, 6.043012, 1.716919], [7.756501, 8.314111, 2.321569], [6.339274, 2.253242, 3.434742], [7.756501, 4.727737, 3.665521], [6.344289, 6.32184, 5.439366], [7.756501, 0.228441, 4.89453], [6.316514, 2.526637, 15.904597], [7.756501, 4.889465, 15.25839], [6.365174, -1.271846, 14.62312], [7.756501, 1.080317, 14.030107], [6.341852, 3.457738, 13.324376], [7.756501, 5.795535, 12.646807], [6.348213, -0.32135, 12.007382], [7.756501, 2.032825, 11.39078], [6.342626, 4.390614, 10.699248], [7.756501, 6.729508, 10.040982], [6.346603, 0.629118, 9.393521], [7.756501, 2.976706, 8.772501], [6.344397, 5.324372, 8.053299], [7.756501, 7.676082, 7.454107], [6.345568, 1.584956, 6.783547], [7.756501, 3.846834, 6.14064], [3.521073, 3.807358, 18.301655]]}, "relaxed_by_dft_angstrom": {"symbols": ["Al", "Al", "Al", "Al", "Al", "Al", "Al", "Al", "Al", "Al", "Al", "Al", "Al", "Al", "Al", "Al", "Al", "Al", "Al", "Al", "Al", "Al", "Al", "Al", "Al", "Al", "Al", "Al", "Al", "Al", "Al", "Al", "Al", "Al", "Al", "Al", "Al", "Al", "Al", "Al", "Al", "Al", "Al", "Al", "Al", "Al", "Al", "Al", "Al", "Al", "Al", "Al", "Al", "Al", "Al", "Al", "Al", "Al", "Al", "Al", "Al", "Al", "Al", "Al", "Al", "Al", "Al", "Al", "Al", "Al", "Al", "Al", "Al", "Al", "Al", "Al", "Al", "Al", "Al", "Al", "Al", "Al", "Al", "Al", "Al", "Al", "Al", "Al", "Al", "Al", "Al", "Al", "Al", "Al", "Al", "Al", "Sb"], "cell": [[8.470856, 0.0, 0.0], [0.0, 8.470856, 0.0], [0.0, -1.976533, 22.169873]], "positions": [[0.685076, 6.284325, 17.288333], [2.032048, 0.168501, 16.565747], [0.719981, 1.660186, 18.613764], [1.204106, 4.55057, 19.411639], [0.688475, -1.376849, 19.921], [2.108313, 0.737366, 20.796035], [0.681416, 2.989947, 21.433497], [2.092792, 5.461346, 21.84435], [0.69371, 1.287927, 0.531803], [2.118373, 3.584792, 1.219298], [0.688744, 6.06051, 1.723619], [2.111766, 8.317927, 2.338663], [0.701094, 2.253184, 3.46429], [2.108525, 4.723852, 3.628925], [0.698255, 6.307832, 5.393377], [2.110842, 0.217381, 4.90981], [0.720146, 2.506526, 15.91913], [2.113651, 4.861425, 15.361259], [0.682955, -1.259783, 14.625394], [2.110941, 1.082617, 13.954496], [0.700053, 3.456886, 13.320066], [2.109182, 5.792066, 12.696692], [0.699162, -0.322244, 12.008615], [2.112162, 2.035256, 11.358312], [0.701523, 4.392447, 10.702225], [2.108719, 6.72561, 10.048663], [0.696015, 0.62696, 9.392623], [2.109568, 2.983663, 8.758492], [0.69781, 5.321924, 8.04099], [2.106183, 7.666766, 7.453144], [0.695622, 1.586752, 6.774864], [2.108936, 3.843556, 6.103707], [3.521073, 6.461698, 17.315818], [5.010098, 0.168501, 16.565747], [3.521073, 1.007287, 18.57163], [5.83804, 4.55057, 19.411639], [3.521073, -1.520436, 19.991382], [4.933833, 0.737366, 20.796035], [3.521073, 3.09665, 21.27066], [4.949354, 5.461346, 21.84435], [3.521073, 1.300234, 0.554963], [4.923773, 3.584792, 1.219298], [3.521073, 6.028452, 1.683254], [4.93038, 8.317927, 2.338663], [3.521073, 2.252248, 3.469287], [4.933621, 4.723852, 3.628925], [3.521073, 6.308426, 5.394077], [4.931304, 0.217381, 4.90981], [3.521073, 2.466885, 15.914358], [4.928495, 4.861425, 15.361259], [3.521073, -1.257613, 14.638292], [4.931205, 1.082617, 13.954496], [3.521073, 3.455282, 13.330355], [4.932964, 5.792066, 12.696692], [3.521073, -0.332185, 12.000591], [4.929984, 2.035256, 11.358312], [3.521073, 4.397386, 10.705532], [4.933427, 6.72561, 10.048663], [3.521073, 0.625468, 9.390497], [4.932578, 2.983663, 8.758492], [3.521073, 5.322618, 8.037057], [4.935963, 7.666766, 7.453144], [3.521073, 1.588785, 6.777069], [4.93321, 3.843556, 6.103707], [6.35707, 6.284325, 17.288333], [7.756501, 0.132109, 16.709283], [6.322165, 1.660186, 18.613764], [7.756501, 3.862846, 17.763102], [6.353671, -1.376849, 19.921], [7.756501, 0.75392, 20.762904], [6.36073, 2.989947, 21.433497], [7.756501, 5.41663, 21.701706], [6.348436, 1.287927, 0.531803], [7.756501, 3.55418, 1.251524], [6.353402, 6.06051, 1.723619], [7.756501, 8.324959, 2.314976], [6.341052, 2.253184, 3.46429], [7.756501, 4.713009, 3.646713], [6.343891, 6.307832, 5.393377], [7.756501, 0.219197, 4.893799], [6.322, 2.506526, 15.91913], [7.756501, 4.871379, 15.275135], [6.359191, -1.259783, 14.625394], [7.756501, 1.089309, 14.014799], [6.342093, 3.456886, 13.320066], [7.756501, 5.802063, 12.658143], [6.342984, -0.322244, 12.008615], [7.756501, 2.032218, 11.384978], [6.340623, 4.392447, 10.702225], [7.756501, 6.72659, 10.041087], [6.346131, 0.62696, 9.392623], [7.756501, 2.977549, 8.767911], [6.344336, 5.321924, 8.04099], [7.756501, 7.666377, 7.443704], [6.346524, 1.586752, 6.774864], [7.756501, 3.849151, 6.124331], [3.521073, 3.789094, 18.33707]]}}, {"cell": "clean Σ5(100) twist boundary", "dft_version": "0.2.0", "k_mesh": [6, 6, 3], "energy_eV": -54036.166328164334, "stress_GPa": [[-0.0822, -0.0, -0.0], [-0.0, -0.0822, -0.0], [-0.0, -0.0, 0.0607]], "total_site_moment_bohr_magnetons": 0.0, "start_made_by": "relaxation in the learned potential PET-OMat", "start_angstrom": {"symbols": ["Al", "Al", "Al", "Al", "Al", "Al", "Al", "Al", "Al", "Al", "Al", "Al", "Al", "Al", "Al", "Al", "Al", "Al", "Al", "Al", "Al", "Al", "Al", "Al", "Al", "Al", "Al", "Al", "Al", "Al", "Al", "Al", "Al", "Al", "Al", "Al", "Al", "Al", "Al", "Al", "Al", "Al", "Al", "Al", "Al", "Al", "Al", "Al", "Al", "Al", "Al", "Al", "Al", "Al", "Al", "Al", "Al", "Al", "Al", "Al", "Al", "Al", "Al", "Al", "Al", "Al", "Al", "Al", "Al", "Al", "Al", "Al", "Al", "Al", "Al", "Al", "Al", "Al", "Al", "Al", "Al", "Al", "Al", "Al", "Al", "Al", "Al", "Al", "Al", "Al", "Al", "Al", "Al", "Al", "Al", "Al", "Al", "Al", "Al", "Al"], "cell": [[8.470856, -2.823619, 0.0], [2.823619, 8.470856, 0.0], [0.0, 0.0, 20.58118]], "positions": [[8.517348, 2.844556, 16.66995], [2.781932, 2.82742, 16.66995], [2.834589, 5.615518, 16.66995], [8.473259, -2.81125, 16.311256], [8.464691, 0.056458, 16.66995], [9.920621, 4.264508, 18.564726], [4.254542, 4.212245, 18.564726], [7.044739, 1.459731, 18.564726], [1.37866, 1.407468, 18.564726], [9.885069, 1.424179, 18.669781], [8.473259, -2.81125, 0.010575], [8.441166, 0.01329, 0.010575], [8.47418, 2.868081, 0.010575], [2.8251, 2.803895, 0.010575], [2.858114, 5.658686, 0.010575], [1.37866, 1.407468, 2.037605], [9.885069, 1.424179, 1.93255], [9.920621, 4.264508, 2.037605], [4.254542, 4.212245, 2.037605], [7.044739, 1.459731, 2.037605], [2.781932, 2.82742, 3.932381], [2.834589, 5.615518, 3.932381], [5.64964, 2.835988, 4.291075], [8.464691, 0.056458, 3.932381], [8.517348, 2.844556, 3.932381], [3.141691, 6.536823, 14.222971], [8.15759, -0.864847, 14.222971], [7.596043, 3.151658, 14.222971], [9.885069, 1.424179, 14.581665], [3.703238, 2.520319, 14.222971], [7.943236, 1.160232, 12.328196], [1.678159, 2.305965, 12.328196], [9.621122, 3.366012, 12.328196], [3.356045, 4.511744, 12.328196], [5.64964, 2.835988, 12.22314], [9.885069, 1.424179, 10.301166], [3.654588, 2.527399, 10.301166], [3.13461, 6.488174, 10.301166], [8.16467, -0.816198, 10.301166], [7.644692, 3.144577, 10.301166], [3.356045, 4.511744, 8.274135], [8.473259, -2.81125, 8.379191], [7.943236, 1.160232, 8.274135], [1.678159, 2.305965, 8.274135], [9.621122, 3.366012, 8.274135], [8.15759, -0.864847, 6.37936], [7.596043, 3.151658, 6.37936], [9.885069, 1.424179, 6.020666], [3.703238, 2.520319, 6.37936], [3.141691, 6.536823, 6.37936], [2.870111, 0.020937, 16.66995], [8.42917, 5.651039, 16.66995], [5.658208, -0.03172, 16.66995], [5.64964, 2.835988, 16.311256], [5.641073, 5.703696, 16.66995], [4.273384, 1.44089, 18.564726], [7.078161, -1.434993, 18.564726], [4.22112, 7.106969, 18.564726], [7.025897, 4.231086, 18.564726], [4.237831, -1.39944, 18.669781], [5.64964, 2.835988, 0.010575], [5.617548, 5.660528, 0.010575], [2.826943, 0.044462, 0.010575], [8.472338, 5.627514, 0.010575], [5.681733, 0.011448, 0.010575], [7.025897, 4.231086, 2.037605], [4.237831, -1.39944, 1.93255], [4.273384, 1.44089, 2.037605], [7.078161, -1.434993, 2.037605], [4.22112, 7.106969, 2.037605], [8.42917, 5.651039, 3.932381], [5.658208, -0.03172, 3.932381], [0.002403, 0.012369, 4.291075], [5.641073, 5.703696, 3.932381], [2.870111, 0.020937, 3.932381], [5.96531, 0.889586, 14.222971], [5.333971, 4.782391, 14.222971], [1.948805, 0.328039, 14.222971], [4.237831, -1.39944, 14.581665], [9.350475, 5.343937, 14.222971], [5.119617, 6.80747, 12.328196], [7.325396, 5.129583, 12.328196], [3.973885, 0.542393, 12.328196], [6.179664, -1.135494, 12.328196], [0.002403, 0.012369, 12.22314], [4.237831, -1.39944, 10.301166], [9.301826, 5.351018, 10.301166], [5.958229, 0.840936, 10.301166], [5.341052, 4.83104, 10.301166], [1.997455, 0.320958, 10.301166], [6.179664, -1.135494, 8.274135], [5.64964, 2.835988, 8.379191], [5.119617, 6.80747, 8.274135], [7.325396, 5.129583, 8.274135], [3.973885, 0.542393, 8.274135], [5.333971, 4.782391, 6.37936], [1.948805, 0.328039, 6.37936], [4.237831, -1.39944, 6.020666], [9.350475, 5.343937, 6.37936], [5.96531, 0.889586, 6.37936]]}, "relaxed_by_dft_angstrom": {"symbols": ["Al", "Al", "Al", "Al", "Al", "Al", "Al", "Al", "Al", "Al", "Al", "Al", "Al", "Al", "Al", "Al", "Al", "Al", "Al", "Al", "Al", "Al", "Al", "Al", "Al", "Al", "Al", "Al", "Al", "Al", "Al", "Al", "Al", "Al", "Al", "Al", "Al", "Al", "Al", "Al", "Al", "Al", "Al", "Al", "Al", "Al", "Al", "Al", "Al", "Al", "Al", "Al", "Al", "Al", "Al", "Al", "Al", "Al", "Al", "Al", "Al", "Al", "Al", "Al", "Al", "Al", "Al", "Al", "Al", "Al", "Al", "Al", "Al", "Al", "Al", "Al", "Al", "Al", "Al", "Al", "Al", "Al", "Al", "Al", "Al", "Al", "Al", "Al", "Al", "Al", "Al", "Al", "Al", "Al", "Al", "Al", "Al", "Al", "Al", "Al"], "cell": [[8.470856, -2.823619, 0.0], [2.823619, 8.470856, 0.0], [0.0, 0.0, 20.58118]], "positions": [[8.516892, 2.835387, 16.662314], [2.782389, 2.836589, 16.662314], [2.825421, 5.615974, 16.662314], [8.473259, -2.811249, 16.359196], [8.47386, 0.056002, 16.662314], [9.909725, 4.260943, 18.573908], [4.250977, 4.223141, 18.573908], [7.048304, 1.448835, 18.573908], [1.389556, 1.411033, 18.573908], [9.885068, 1.424179, 18.658242], [8.473259, -2.811249, 0.010576], [8.453695, 0.012795, 0.010576], [8.473685, 2.855552, 0.010576], [2.825596, 2.816424, 0.010576], [2.845586, 5.659181, 0.010576], [1.389556, 1.411033, 2.028423], [9.885068, 1.424179, 1.944089], [9.909725, 4.260943, 2.028423], [4.250977, 4.223141, 2.028423], [7.048304, 1.448835, 2.028423], [2.782389, 2.836589, 3.940017], [2.825421, 5.615974, 3.940017], [5.64964, 2.835988, 4.243135], [8.47386, 0.056002, 3.940017], [8.516892, 2.835387, 3.940017], [3.134082, 6.541959, 14.230607], [8.165199, -0.869983, 14.230607], [7.590907, 3.144048, 14.230607], [9.885068, 1.424179, 14.533725], [3.708374, 2.527928, 14.230607], [7.933846, 1.153654, 12.319013], [1.684737, 2.296575, 12.319013], [9.614544, 3.375401, 12.319013], [3.365435, 4.518322, 12.319013], [5.64964, 2.835988, 12.234679], [9.885068, 1.424179, 10.301166], [3.66171, 2.53772, 10.301166], [3.12429, 6.495295, 10.301166], [8.174991, -0.823319, 10.301166], [7.637571, 3.134256, 10.301166], [3.365435, 4.518322, 8.283318], [8.473259, -2.811249, 8.367652], [7.933846, 1.153654, 8.283318], [1.684737, 2.296575, 8.283318], [9.614544, 3.375401, 8.283318], [8.165199, -0.869983, 6.371724], [7.590907, 3.144048, 6.371724], [9.885068, 1.424179, 6.068606], [3.708374, 2.527928, 6.371724], [3.134082, 6.541959, 6.371724], [2.869654, 0.011768, 16.662314], [8.429627, 5.660208, 16.662314], [5.649039, -0.031263, 16.662314], [5.64964, 2.835988, 16.359196], [5.650242, 5.703239, 16.662314], [4.262487, 1.437325, 18.573908], [7.074596, -1.424096, 18.573908], [4.224685, 7.096072, 18.573908], [7.036793, 4.234651, 18.573908], [4.237831, -1.39944, 18.658242], [5.64964, 2.835988, 0.010576], [5.630077, 5.660033, 0.010576], [2.826447, 0.031933, 0.010576], [8.472833, 5.640043, 0.010576], [5.669204, 0.011943, 0.010576], [7.036793, 4.234651, 2.028423], [4.237831, -1.39944, 1.944089], [4.262487, 1.437325, 2.028423], [7.074596, -1.424096, 2.028423], [4.224685, 7.096072, 2.028423], [8.429627, 5.660208, 3.940017], [5.649039, -0.031263, 3.940017], [0.002403, 0.01237, 4.243135], [5.650242, 5.703239, 3.940017], [2.869654, 0.011768, 3.940017], [5.957701, 0.894722, 14.230607], [5.34158, 4.777254, 14.230607], [1.943669, 0.32043, 14.230607], [4.237831, -1.39944, 14.533725], [9.355611, 5.351546, 14.230607], [5.110227, 6.800892, 12.319013], [7.331974, 5.120194, 12.319013], [3.967307, 0.551783, 12.319013], [6.189053, -1.128916, 12.319013], [0.002403, 0.01237, 12.234679], [4.237831, -1.39944, 10.301166], [9.308947, 5.361338, 10.301166], [5.947909, 0.848057, 10.301166], [5.351372, 4.823919, 10.301166], [1.990334, 0.310638, 10.301166], [6.189053, -1.128916, 8.283318], [5.64964, 2.835988, 8.367652], [5.110227, 6.800892, 8.283318], [7.331974, 5.120194, 8.283318], [3.967307, 0.551783, 8.283318], [5.34158, 4.777254, 6.371724], [1.943669, 0.32043, 6.371724], [4.237831, -1.39944, 6.068606], [9.355611, 5.351546, 6.371724], [5.957701, 0.894722, 6.371724]]}}, {"cell": "Σ5(100) twist boundary with one Sb", "site": "in place of one Al, 0.1 Å from site 2, 12 neighbours at 2.93–3.08 Å and the next at 3.95", "energy_from_the_grain_eV": -0.688, "k_mesh": [6, 6, 3], "energy_eV": -59994.22856349071, "stress_GPa": [[-0.5892, -0.0, 0.0], [-0.0, -0.5892, 0.0], [0.0, 0.0, -0.585]], "total_site_moment_bohr_magnetons": 0.0, "start_made_by": "relaxation in the learned potential PET-OMat", "start_angstrom": {"symbols": ["Al", "Al", "Al", "Al", "Al", "Al", "Al", "Al", "Al", "Al", "Al", "Al", "Al", "Al", "Al", "Al", "Al", "Al", "Al", "Al", "Al", "Al", "Al", "Al", "Al", "Al", "Al", "Al", "Al", "Al", "Al", "Al", "Al", "Al", "Al", "Al", "Al", "Al", "Al", "Al", "Al", "Al", "Al", "Al", "Al", "Al", "Al", "Al", "Al", "Al", "Al", "Al", "Al", "Al", "Al", "Al", "Al", "Al", "Al", "Al", "Al", "Al", "Al", "Al", "Al", "Al", "Al", "Al", "Al", "Al", "Al", "Al", "Sb", "Al", "Al", "Al", "Al", "Al", "Al", "Al", "Al", "Al", "Al", "Al", "Al", "Al", "Al", "Al", "Al", "Al", "Al", "Al", "Al", "Al", "Al", "Al", "Al", "Al", "Al", "Al"], "cell": [[8.470856, -2.823619, 0.0], [2.823619, 8.470856, 0.0], [0.0, 0.0, 20.58118]], "positions": [[8.52254, 2.839955, 16.657182], [2.778176, 2.838959, 16.657182], [2.828221, 5.616588, 16.656131], [8.473976, -2.807781, 16.357915], [8.472495, 0.062325, 16.656131], [9.915521, 4.265154, 18.562929], [4.255257, 4.226341, 18.556877], [7.045459, 1.452572, 18.556877], [1.385195, 1.41376, 18.562929], [9.885786, 1.427647, 18.643047], [8.473976, -2.807781, 0.012308], [8.451575, 0.025176, -0.0169], [8.468399, 2.857682, -0.017714], [2.832316, 2.821231, -0.017714], [2.849141, 5.653738, -0.0169], [1.414836, 1.43654, 1.979398], [9.885786, 1.427647, 1.921995], [9.885879, 4.242373, 1.979398], [4.243373, 4.206626, 2.011378], [7.057344, 1.472288, 2.011378], [2.775585, 2.793695, 3.939859], [2.822076, 5.535476, 3.952275], [5.650358, 2.839457, 4.240931], [8.47864, 0.143436, 3.952275], [8.525131, 2.885218, 3.939859], [3.135029, 6.54847, 14.234398], [8.165686, -0.869556, 14.234398], [7.591196, 3.149317, 14.23697], [9.885786, 1.427647, 14.530822], [3.709519, 2.529596, 14.23697], [7.936847, 1.154729, 12.334878], [1.685207, 2.296879, 12.329459], [9.615508, 3.382035, 12.329459], [3.363868, 4.524185, 12.334878], [5.650358, 2.839457, 12.252411], [9.885786, 1.427647, 10.331494], [3.664904, 2.537521, 10.335015], [3.123122, 6.505247, 10.30649], [8.177593, -0.826333, 10.30649], [7.635811, 3.141392, 10.335015], [3.375843, 4.495361, 8.333558], [8.473976, -2.807781, 8.340994], [7.924872, 1.183553, 8.333558], [1.692208, 2.305648, 8.313674], [9.608507, 3.373266, 8.313674], [8.1731, -0.791331, 6.44282], [7.588551, 3.141839, 6.383655], [9.885786, 1.427647, 6.08646], [3.712164, 2.537074, 6.383655], [3.127615, 6.470245, 6.44282], [2.873225, 0.017319, 16.656131], [8.42749, 5.661595, 16.656131], [5.650855, -0.032725, 16.657182], [5.650358, 2.839457, 16.358955], [5.64986, 5.711639, 16.657182], [4.263473, 1.444356, 18.556877], [7.076055, -1.425706, 18.562929], [4.22466, 7.10462, 18.562929], [7.037241, 4.234557, 18.556877], [4.238548, -1.395971, 18.643047], [5.650358, 2.839457, -0.006681], [5.632132, 5.657499, -0.017714], [2.836076, 0.038239, -0.0169], [8.464639, 5.640675, -0.0169], [5.668583, 0.021414, -0.017714], [7.017526, 4.246442, 2.011378], [4.238548, -1.395971, 1.921995], [4.283188, 1.432472, 2.011378], [7.053275, -1.396065, 1.979398], [4.24744, 7.074978, 1.979398], [8.346378, 5.667739, 3.952275], [5.696118, -0.035316, 3.939859], [0.00312, 0.015838, 4.341114], [5.604597, 5.71423, 3.939859], [2.954337, 0.011174, 3.952275], [5.960218, 0.898618, 14.23697], [5.340497, 4.780296, 14.23697], [1.941345, 0.324129, 14.234398], [4.238548, -1.395971, 14.530822], [9.359369, 5.354785, 14.234398], [5.107779, 6.804607, 12.329459], [7.335085, 5.125947, 12.334878], [3.96563, 0.552968, 12.334878], [6.192935, -1.125694, 12.329459], [0.00312, 0.015838, 12.239445], [4.238548, -1.395971, 10.331494], [9.316146, 5.366691, 10.30649], [5.952294, 0.854002, 10.335015], [5.348421, 4.824911, 10.335015], [1.984569, 0.312222, 10.30649], [6.184167, -1.118693, 8.313674], [5.650358, 2.839457, 8.390498], [5.116547, 6.797607, 8.313674], [7.306262, 5.113971, 8.333558], [3.994453, 0.564944, 8.333558], [5.347975, 4.777651, 6.383655], [2.01957, 0.316715, 6.44282], [4.238548, -1.395971, 6.08646], [9.281144, 5.362199, 6.44282], [5.95274, 0.901263, 6.383655]]}, "relaxed_by_dft_angstrom": {"symbols": ["Al", "Al", "Al", "Al", "Al", "Al", "Al", "Al", "Al", "Al", "Al", "Al", "Al", "Al", "Al", "Al", "Al", "Al", "Al", "Al", "Al", "Al", "Al", "Al", "Al", "Al", "Al", "Al", "Al", "Al", "Al", "Al", "Al", "Al", "Al", "Al", "Al", "Al", "Al", "Al", "Al", "Al", "Al", "Al", "Al", "Al", "Al", "Al", "Al", "Al", "Al", "Al", "Al", "Al", "Al", "Al", "Al", "Al", "Al", "Al", "Al", "Al", "Al", "Al", "Al", "Al", "Al", "Al", "Al", "Al", "Al", "Al", "Sb", "Al", "Al", "Al", "Al", "Al", "Al", "Al", "Al", "Al", "Al", "Al", "Al", "Al", "Al", "Al", "Al", "Al", "Al", "Al", "Al", "Al", "Al", "Al", "Al", "Al", "Al", "Al"], "cell": [[8.470856, -2.823619, 0.0], [2.823619, 8.470856, 0.0], [0.0, 0.0, 20.58118]], "positions": [[8.52284, 2.840525, 16.659093], [2.777875, 2.838388, 16.659093], [2.828719, 5.617484, 16.659193], [8.473976, -2.807781, 16.354895], [8.471996, 0.06143, 16.659193], [9.913307, 4.265272, 18.565993], [4.256614, 4.227791, 18.558251], [7.044101, 1.451122, 18.558251], [1.387408, 1.413642, 18.565993], [9.885786, 1.427647, 18.648208], [8.473976, -2.807781, 0.006085], [8.452445, 0.024131, -0.009359], [8.47096, 2.862313, -0.009204], [2.829756, 2.816601, -0.009204], [2.848271, 5.654783, -0.009359], [1.41549, 1.438542, 1.973478], [9.885786, 1.427647, 1.92551], [9.885226, 4.240372, 1.973478], [4.242561, 4.206645, 2.01379], [7.058154, 1.472269, 2.01379], [2.782182, 2.800651, 3.935348], [2.820747, 5.543232, 3.947083], [5.650358, 2.839457, 4.24988], [8.479968, 0.135682, 3.947083], [8.518533, 2.878263, 3.935348], [3.137979, 6.548027, 14.235745], [8.162736, -0.869114, 14.235745], [7.592056, 3.151868, 14.236711], [9.885786, 1.427647, 14.538849], [3.708659, 2.527046, 14.236711], [7.937006, 1.157002, 12.335041], [1.684698, 2.301579, 12.331968], [9.616017, 3.377335, 12.331968], [3.363709, 4.521911, 12.335041], [5.650358, 2.839457, 12.247825], [9.885786, 1.427647, 10.324253], [3.662779, 2.53698, 10.325785], [3.125124, 6.499342, 10.316754], [8.175591, -0.820429, 10.316754], [7.637936, 3.141934, 10.325785], [3.37286, 4.508793, 8.321147], [8.473976, -2.807781, 8.371079], [7.927855, 1.170121, 8.321147], [1.689549, 2.307664, 8.312272], [9.611166, 3.371249, 8.312272], [8.165658, -0.799487, 6.43574], [7.591563, 3.133981, 6.385566], [9.885786, 1.427647, 6.079993], [3.709152, 2.544933, 6.385566], [3.135057, 6.4784, 6.43574], [2.87233, 0.017819, 16.659193], [8.428385, 5.661095, 16.659193], [5.651426, -0.033026, 16.659093], [5.650358, 2.839457, 16.354158], [5.649289, 5.711939, 16.659093], [4.262023, 1.445714, 18.558251], [7.076172, -1.423493, 18.565993], [4.224543, 7.102407, 18.565993], [7.038692, 4.2332, 18.558251], [4.238548, -1.395971, 18.648208], [5.650358, 2.839457, -0.002948], [5.627501, 5.660059, -0.009204], [2.835032, 0.03737, -0.009359], [8.465684, 5.641544, -0.009359], [5.673214, 0.018855, -0.009204], [7.017545, 4.247253, 2.01379], [4.238548, -1.395971, 1.92551], [4.28317, 1.431661, 2.01379], [7.051273, -1.395411, 1.973478], [4.249442, 7.074325, 1.973478], [8.354133, 5.669067, 3.947083], [5.689164, -0.028719, 3.935348], [0.00312, 0.015838, 4.317766], [5.611551, 5.707632, 3.935348], [2.946583, 0.009846, 3.947083], [5.962769, 0.897759, 14.236711], [5.337946, 4.781155, 14.236711], [1.941787, 0.327078, 14.235745], [4.238548, -1.395971, 14.538849], [9.358928, 5.351835, 14.235745], [5.11248, 6.805117, 12.331968], [7.332812, 5.126105, 12.335041], [3.967903, 0.552808, 12.335041], [6.188236, -1.126203, 12.331968], [0.00312, 0.015838, 12.244155], [4.238548, -1.395971, 10.324253], [9.310243, 5.364691, 10.316754], [5.952835, 0.851878, 10.325785], [5.347881, 4.827036, 10.325785], [1.990472, 0.314223, 10.316754], [6.18215, -1.121352, 8.312272], [5.650358, 2.839457, 8.386745], [5.118565, 6.800266, 8.312272], [7.319694, 5.116955, 8.321147], [3.981021, 0.561959, 8.321147], [5.355833, 4.780662, 6.385566], [2.011414, 0.324156, 6.43574], [4.238548, -1.395971, 6.079993], [9.289301, 5.354758, 6.43574], [5.944882, 0.898251, 6.385566]]}}, {"cell": "Σ5(100) twist boundary with one Sb", "site": "in place of one Al, 0.2 Å from site 1, with like sites only 2.62 Å apart, 10 neighbours at 2.69–3.01 Å and the next at 3.45", "energy_from_the_grain_eV": -0.583, "k_mesh": [6, 6, 3], "energy_eV": -59994.12100806858, "stress_GPa": [[-0.6768, 0.002, 0.0841], [0.002, -0.5312, -0.1186], [0.0841, -0.1186, -0.6218]], "total_site_moment_bohr_magnetons": 0.0, "start_made_by": "relaxation in the learned potential PET-OMat", "start_angstrom": {"symbols": ["Al", "Al", "Al", "Al", "Al", "Al", "Al", "Al", "Al", "Al", "Al", "Al", "Al", "Al", "Al", "Al", "Al", "Al", "Al", "Al", "Al", "Al", "Al", "Al", "Al", "Al", "Al", "Al", "Al", "Al", "Al", "Al", "Al", "Al", "Al", "Al", "Al", "Al", "Al", "Al", "Al", "Al", "Al", "Al", "Al", "Al", "Sb", "Al", "Al", "Al", "Al", "Al", "Al", "Al", "Al", "Al", "Al", "Al", "Al", "Al", "Al", "Al", "Al", "Al", "Al", "Al", "Al", "Al", "Al", "Al", "Al", "Al", "Al", "Al", "Al", "Al", "Al", "Al", "Al", "Al", "Al", "Al", "Al", "Al", "Al", "Al", "Al", "Al", "Al", "Al", "Al", "Al", "Al", "Al", "Al", "Al", "Al", "Al", "Al", "Al"], "cell": [[8.470856, -2.823619, 0.0], [2.823619, 8.470856, 0.0], [0.0, 0.0, 20.58118]], "positions": [[8.531699, 2.801391, 16.671508], [2.793193, 2.799721, 16.663096], [2.85373, 5.586201, 16.649414], [8.470289, -2.822806, 16.371606], [8.502714, 0.030167, 16.683649], [9.932306, 4.221707, 18.566285], [4.272791, 4.184207, 18.56415], [7.06988, 1.409498, 18.573949], [1.413391, 1.368676, 18.572319], [9.91579, 1.390567, 18.652805], [8.505076, -2.846082, -0.003999], [8.48042, -0.038336, -0.008854], [8.505955, 2.805308, 0.010224], [2.867291, 2.749549, -0.026948], [2.883943, 5.62263, -0.014655], [1.414783, 1.341921, 2.016472], [9.96378, 1.336401, 1.878062], [9.984354, 4.24007, 1.995498], [4.265732, 4.173584, 2.001609], [7.045093, 1.370718, 1.991649], [2.787443, 2.768441, 3.927938], [2.883691, 5.582382, 3.961253], [5.548645, 2.751282, 4.116872], [8.51232, 0.013188, 3.914987], [8.609559, 2.731289, 3.724311], [3.105483, 6.583565, 14.242402], [8.133965, -0.824889, 14.252975], [7.576529, 3.19909, 14.264136], [9.868195, 1.440903, 14.540799], [3.700237, 2.579055, 14.233553], [7.906058, 1.214159, 12.345425], [1.65827, 2.348334, 12.3526], [9.583739, 3.423953, 12.334954], [3.341163, 4.570086, 12.336738], [5.636125, 2.897719, 12.25616], [9.862963, 1.472761, 10.335237], [3.62975, 2.593989, 10.336984], [3.104628, 6.562871, 10.347921], [8.157592, -0.763666, 10.355751], [7.604361, 3.199102, 10.304246], [3.312701, 4.579289, 8.312622], [8.463341, -2.7197, 8.40397], [7.89106, 1.19616, 8.366296], [1.679485, 2.35302, 8.299513], [9.605423, 3.478357, 8.377379], [8.171054, -0.741983, 6.401657], [7.654367, 3.198355, 6.182444], [10.000795, 1.355579, 6.042799], [3.754104, 2.54993, 6.378729], [3.024786, 6.611296, 6.400512], [2.888433, -0.024291, 16.669277], [8.439681, 5.621891, 16.666415], [5.681162, -0.066089, 16.648833], [5.64712, 2.825714, 16.373596], [5.678332, 5.677344, 16.68374], [4.291312, 1.393216, 18.55696], [7.095127, -1.465838, 18.567273], [4.24483, 7.060399, 18.569247], [7.059531, 4.192043, 18.580492], [4.267204, -1.43879, 18.654954], [5.671614, 2.78567, -0.003693], [5.660565, 5.611623, -0.000242], [2.851725, -0.030742, -0.000841], [8.502937, 5.589912, 0.005839], [5.690914, -0.042565, -0.006688], [7.057215, 4.177068, 2.004953], [4.276642, -1.455, 1.944386], [4.260695, 1.359898, 2.001915], [7.098668, -1.459145, 2.020917], [4.271101, 7.032106, 2.026828], [8.47402, 5.598495, 3.932475], [5.67889, -0.08657, 3.961766], [0.00558, 0.002568, 4.250893], [5.710804, 5.622836, 3.923786], [2.886123, -0.060455, 3.950659], [5.932105, 0.942816, 14.245728], [5.312656, 4.821283, 14.25092], [1.927817, 0.374211, 14.266309], [4.222487, -1.385021, 14.539451], [9.344273, 5.398662, 14.234214], [5.088952, 6.856114, 12.352708], [7.306419, 5.167093, 12.340039], [3.938601, 0.606043, 12.3474], [6.160137, -1.073512, 12.345595], [-0.013074, 0.067427, 12.268038], [4.195103, -1.340228, 10.341093], [9.28609, 5.434405, 10.349246], [5.904197, 0.906097, 10.350205], [5.312774, 4.889089, 10.332041], [1.965483, 0.370775, 10.334833], [6.169908, -1.049457, 8.356571], [5.591108, 2.896637, 8.409664], [5.040722, 6.859352, 8.298085], [7.282067, 5.219349, 8.337219], [3.919954, 0.588504, 8.315619], [5.232153, 4.85476, 6.367023], [1.923156, 0.36921, 6.365234], [4.188894, -1.427934, 6.092847], [9.38316, 5.546666, 6.412201], [5.884816, 0.877876, 6.389835]]}, "relaxed_by_dft_angstrom": {"symbols": ["Al", "Al", "Al", "Al", "Al", "Al", "Al", "Al", "Al", "Al", "Al", "Al", "Al", "Al", "Al", "Al", "Al", "Al", "Al", "Al", "Al", "Al", "Al", "Al", "Al", "Al", "Al", "Al", "Al", "Al", "Al", "Al", "Al", "Al", "Al", "Al", "Al", "Al", "Al", "Al", "Al", "Al", "Al", "Al", "Al", "Al", "Sb", "Al", "Al", "Al", "Al", "Al", "Al", "Al", "Al", "Al", "Al", "Al", "Al", "Al", "Al", "Al", "Al", "Al", "Al", "Al", "Al", "Al", "Al", "Al", "Al", "Al", "Al", "Al", "Al", "Al", "Al", "Al", "Al", "Al", "Al", "Al", "Al", "Al", "Al", "Al", "Al", "Al", "Al", "Al", "Al", "Al", "Al", "Al", "Al", "Al", "Al", "Al", "Al", "Al"], "cell": [[8.470856, -2.823619, 0.0], [2.823619, 8.470856, 0.0], [0.0, 0.0, 20.58118]], "positions": [[8.533138, 2.801671, 16.667769], [2.795289, 2.797349, 16.665034], [2.856478, 5.579636, 16.650585], [8.479262, -2.830712, 16.36797], [8.502364, 0.027185, 16.68197], [9.934397, 4.219957, 18.567056], [4.27434, 4.182477, 18.56895], [7.069782, 1.409599, 18.571405], [1.412598, 1.36819, 18.572711], [9.913995, 1.38897, 18.655181], [8.501655, -2.849311, -0.003432], [8.480698, -0.031628, -0.00397], [8.504917, 2.81057, 0.008822], [2.86197, 2.759984, -0.013781], [2.880521, 5.622363, -0.007496], [1.412016, 1.35417, 2.014272], [9.947795, 1.354652, 1.893688], [9.973171, 4.233488, 2.001524], [4.271716, 4.179477, 2.003766], [7.057023, 1.38773, 2.001398], [2.786442, 2.78156, 3.923655], [2.884339, 5.578144, 3.956277], [5.564036, 2.773822, 4.144478], [8.504173, 0.010757, 3.91592], [8.604438, 2.750598, 3.767407], [3.108174, 6.584295, 14.243108], [8.134401, -0.825755, 14.248748], [7.575343, 3.197948, 14.258928], [9.867383, 1.448435, 14.543196], [3.698672, 2.576015, 14.231749], [7.907915, 1.208591, 12.342787], [1.658277, 2.347345, 12.348333], [9.586973, 3.421246, 12.335712], [3.337165, 4.569372, 12.337659], [5.632684, 2.892167, 12.251123], [9.861992, 1.472781, 10.330965], [3.630895, 2.587815, 10.332296], [3.097815, 6.555869, 10.336267], [8.157573, -0.765977, 10.34165], [7.609991, 3.193708, 10.313552], [3.318416, 4.573736, 8.313464], [8.459979, -2.731461, 8.398806], [7.906581, 1.17966, 8.356615], [1.679174, 2.346359, 8.305837], [9.616402, 3.458954, 8.360197], [8.168311, -0.776856, 6.398242], [7.615873, 3.191537, 6.225426], [9.985946, 1.375186, 6.041945], [3.728139, 2.547899, 6.37935], [3.053347, 6.605164, 6.393651], [2.88938, -0.026123, 16.668847], [8.443621, 5.619305, 16.665414], [5.682098, -0.069677, 16.64948], [5.658176, 2.815571, 16.369341], [5.67907, 5.670754, 16.680463], [4.291074, 1.393789, 18.560674], [7.096427, -1.465514, 18.56842], [4.246203, 7.057164, 18.569079], [7.060698, 4.191472, 18.578545], [4.266289, -1.43832, 18.653421], [5.674642, 2.788296, 0.001216], [5.658833, 5.617458, 0.003831], [2.850452, -0.020023, -0.002328], [8.501556, 5.59394, 0.004306], [5.69376, -0.036097, -0.004465], [7.061691, 4.186626, 2.01069], [4.272211, -1.442727, 1.940478], [4.271325, 1.374952, 2.004877], [7.09933, -1.46124, 2.018081], [4.263336, 7.047675, 2.026114], [8.472065, 5.617143, 3.925162], [5.679436, -0.070868, 3.951613], [0.011666, -0.009364, 4.249105], [5.699596, 5.649563, 3.920025], [2.886773, -0.034121, 3.943179], [5.932958, 0.939305, 14.24272], [5.312058, 4.819394, 14.244626], [1.926616, 0.373698, 14.264405], [4.220925, -1.378552, 14.542374], [9.343788, 5.398134, 14.230077], [5.089481, 6.852663, 12.351757], [7.309196, 5.168123, 12.337723], [3.93953, 0.60262, 12.347091], [6.160461, -1.075999, 12.339798], [-0.013191, 0.062681, 12.263076], [4.199734, -1.347524, 10.336428], [9.28874, 5.425572, 10.337648], [5.911485, 0.899172, 10.337368], [5.311454, 4.886012, 10.330995], [1.966559, 0.363552, 10.328386], [6.166777, -1.066914, 8.345028], [5.584525, 2.889228, 8.422018], [5.050723, 6.856378, 8.301991], [7.282804, 5.217464, 8.34587], [3.926835, 0.581744, 8.312858], [5.227494, 4.861464, 6.370515], [1.924134, 0.3685, 6.365577], [4.192899, -1.396312, 6.081992], [9.368711, 5.512756, 6.409342], [5.891848, 0.863004, 6.39886]]}}, {"cell": "Σ5(100) twist boundary with one Sb", "site": "in place of one Al, 0.2 Å from site 3, with like sites only 2.79 Å apart, 12 neighbours at 2.82–3.05 Å and the next at 3.85", "energy_from_the_grain_eV": -0.033, "k_mesh": [6, 6, 3], "energy_eV": -59993.56951313705, "stress_GPa": [[-0.7182, 0.0121, 0.1167], [0.0121, -0.7224, -0.1534], [0.1167, -0.1534, -0.6541]], "total_site_moment_bohr_magnetons": 0.0, "start_made_by": "relaxation in the learned potential PET-OMat", "start_angstrom": {"symbols": ["Al", "Al", "Al", "Al", "Al", "Al", "Al", "Al", "Al", "Al", "Al", "Al", "Al", "Al", "Al", "Al", "Al", "Al", "Al", "Al", "Al", "Al", "Al", "Al", "Al", "Al", "Al", "Al", "Al", "Al", "Al", "Al", "Al", "Al", "Al", "Al", "Al", "Al", "Al", "Al", "Al", "Al", "Sb", "Al", "Al", "Al", "Al", "Al", "Al", "Al", "Al", "Al", "Al", "Al", "Al", "Al", "Al", "Al", "Al", "Al", "Al", "Al", "Al", "Al", "Al", "Al", "Al", "Al", "Al", "Al", "Al", "Al", "Al", "Al", "Al", "Al", "Al", "Al", "Al", "Al", "Al", "Al", "Al", "Al", "Al", "Al", "Al", "Al", "Al", "Al", "Al", "Al", "Al", "Al", "Al", "Al", "Al", "Al", "Al", "Al"], "cell": [[8.470856, -2.823619, 0.0], [2.823619, 8.470856, 0.0], [0.0, 0.0, 20.58118]], "positions": [[8.56928, 2.789656, 16.673164], [2.8322, 2.786206, 16.688557], [2.907048, 5.563763, 16.645806], [8.487181, -2.836807, 16.392739], [8.556304, 0.011087, 16.702535], [9.981511, 4.202318, 18.569538], [4.319177, 4.169977, 18.579257], [7.11434, 1.392255, 18.576921], [1.45895, 1.350166, 18.593324], [9.965634, 1.38053, 18.661648], [8.550492, -2.881393, 0.005729], [8.54012, -0.05023, 0.007633], [8.552387, 2.788191, 0.000277], [2.910453, 2.747223, -0.000628], [2.933445, 5.605218, 0.000676], [1.488567, 1.326404, 2.002491], [9.994332, 1.369633, 1.917618], [10.00163, 4.180064, 2.020678], [4.335745, 4.16228, 2.00221], [7.121942, 1.368988, 2.002547], [2.869067, 2.772654, 3.896683], [2.965715, 5.57093, 3.966836], [5.647163, 2.729304, 4.160658], [8.589115, -0.019483, 3.866299], [8.594062, 2.738594, 3.886684], [3.068188, 6.604346, 14.251537], [8.087477, -0.795927, 14.271744], [7.554561, 3.206751, 14.280968], [9.852044, 1.439391, 14.543905], [3.66884, 2.592042, 14.242245], [7.860749, 1.228886, 12.32277], [1.616979, 2.354751, 12.370911], [9.551571, 3.445923, 12.353766], [3.302203, 4.59267, 12.357848], [5.586093, 2.923896, 12.281414], [9.838711, 1.493584, 10.372881], [3.589853, 2.610606, 10.365864], [3.060413, 6.597311, 10.345922], [8.09979, -0.753144, 10.358335], [7.543566, 3.253278, 10.368187], [3.202085, 4.601393, 8.309414], [8.425371, -2.667226, 8.393196], [7.885871, 1.351125, 8.026287], [1.666984, 2.291453, 8.324541], [9.575782, 3.598336, 8.377266], [8.090212, -0.892516, 6.252926], [7.451837, 3.457373, 6.125504], [9.940303, 1.410305, 5.937789], [3.623787, 2.577685, 6.390587], [2.992772, 6.617102, 6.404824], [2.923534, -0.032918, 16.674255], [8.478448, 5.610823, 16.687892], [5.733285, -0.08055, 16.640964], [5.667999, 2.811429, 16.390708], [5.732187, 5.661932, 16.704975], [4.335829, 1.375017, 18.568879], [7.14205, -1.4768, 18.582318], [4.291134, 7.041981, 18.576013], [7.105993, 4.174053, 18.592757], [4.319995, -1.443607, 18.662126], [5.715714, 2.76623, 0.001106], [5.714927, 5.601847, 0.004875], [2.909676, -0.040084, 0.005538], [8.554612, 5.572495, 0.006684], [5.751059, -0.053765, 0.008949], [7.118971, 4.154007, 1.991802], [4.328063, -1.46712, 1.946316], [4.344874, 1.34664, 2.018607], [7.161629, -1.509881, 2.002648], [4.322374, 7.025977, 2.029106], [8.503948, 5.556178, 3.925642], [5.773982, -0.15179, 3.941055], [0.050762, -0.063642, 4.200577], [5.769244, 5.605697, 3.915953], [2.959918, -0.058663, 3.960277], [5.897214, 0.965573, 14.241358], [5.271142, 4.840696, 14.28263], [1.896022, 0.389946, 14.291985], [4.207834, -1.375489, 14.545809], [9.318065, 5.419303, 14.241789], [5.044857, 6.868646, 12.366022], [7.257, 5.188643, 12.374273], [3.897735, 0.612864, 12.354446], [6.113181, -1.05683, 12.35693], [-0.04945, 0.092282, 12.282177], [4.147747, -1.357369, 10.334789], [9.238211, 5.462305, 10.376581], [5.843452, 0.926226, 10.348973], [5.249448, 4.908086, 10.334755], [1.932449, 0.365963, 10.353528], [6.073808, -1.099043, 8.313719], [5.4849, 2.975005, 8.369862], [5.017351, 6.864887, 8.292573], [7.222386, 5.149872, 8.296959], [3.905421, 0.610611, 8.334683], [5.138016, 4.861048, 6.347647], [1.910396, 0.347525, 6.3524], [4.162318, -1.464273, 6.093291], [9.303252, 5.447801, 6.403063], [5.715357, 0.893848, 6.304075]]}, "relaxed_by_dft_angstrom": {"symbols": ["Al", "Al", "Al", "Al", "Al", "Al", "Al", "Al", "Al", "Al", "Al", "Al", "Al", "Al", "Al", "Al", "Al", "Al", "Al", "Al", "Al", "Al", "Al", "Al", "Al", "Al", "Al", "Al", "Al", "Al", "Al", "Al", "Al", "Al", "Al", "Al", "Al", "Al", "Al", "Al", "Al", "Al", "Sb", "Al", "Al", "Al", "Al", "Al", "Al", "Al", "Al", "Al", "Al", "Al", "Al", "Al", "Al", "Al", "Al", "Al", "Al", "Al", "Al", "Al", "Al", "Al", "Al", "Al", "Al", "Al", "Al", "Al", "Al", "Al", "Al", "Al", "Al", "Al", "Al", "Al", "Al", "Al", "Al", "Al", "Al", "Al", "Al", "Al", "Al", "Al", "Al", "Al", "Al", "Al", "Al", "Al", "Al", "Al", "Al", "Al"], "cell": [[8.470856, -2.823619, 0.0], [2.823619, 8.470856, 0.0], [0.0, 0.0, 20.58118]], "positions": [[8.564177, 2.791049, 16.670542], [2.828944, 2.785431, 16.683887], [2.897305, 5.562149, 16.650594], [8.499165, -2.840719, 16.3832], [8.545113, 0.011206, 16.692661], [9.974527, 4.202874, 18.571515], [4.315097, 4.168472, 18.579379], [7.111724, 1.392822, 18.576588], [1.451472, 1.353601, 18.588819], [9.955411, 1.378696, 18.662432], [8.542337, -2.875757, 0.006291], [8.527306, -0.04479, 0.010678], [8.545474, 2.793417, 0.006707], [2.898827, 2.752039, 0.005111], [2.921781, 5.604893, 0.00485], [1.463634, 1.338932, 2.007903], [9.973744, 1.372536, 1.930125], [9.988309, 4.189912, 2.027259], [4.324458, 4.163111, 2.009527], [7.113826, 1.383406, 2.015222], [2.851837, 2.774, 3.904368], [2.944713, 5.571544, 3.960879], [5.664538, 2.766836, 4.190876], [8.561101, -0.004503, 3.88383], [8.585698, 2.758468, 3.910816], [3.074556, 6.595726, 14.251752], [8.093317, -0.806753, 14.257649], [7.554071, 3.205332, 14.271792], [9.850131, 1.449298, 14.545933], [3.669266, 2.585516, 14.235694], [7.872715, 1.223184, 12.330447], [1.627982, 2.350779, 12.359907], [9.557888, 3.442766, 12.351711], [3.304795, 4.588124, 12.352328], [5.590763, 2.913303, 12.268869], [9.857214, 1.496295, 10.375317], [3.598277, 2.60451, 10.34435], [3.061246, 6.58669, 10.336352], [8.113759, -0.772759, 10.362271], [7.557036, 3.25169, 10.364706], [3.245955, 4.602122, 8.308974], [8.43, -2.699715, 8.389445], [7.902905, 1.281507, 8.126366], [1.688813, 2.298578, 8.309848], [9.579305, 3.553558, 8.339896], [8.090748, -0.906583, 6.270273], [7.469987, 3.397643, 6.195769], [9.939415, 1.429477, 5.946101], [3.64052, 2.585372, 6.389522], [3.025968, 6.620612, 6.392356], [2.917527, -0.030302, 16.672842], [8.476397, 5.610478, 16.684293], [5.723863, -0.080708, 16.644325], [5.678579, 2.805684, 16.382168], [5.720806, 5.659403, 16.698846], [4.329876, 1.378075, 18.570544], [7.138417, -1.477304, 18.581217], [4.284792, 7.04362, 18.574713], [7.100253, 4.173482, 18.588383], [4.310705, -1.445114, 18.662275], [5.71517, 2.77125, 0.005207], [5.703036, 5.602533, 0.006733], [2.8984, -0.031395, 0.00552], [8.545444, 5.575391, 0.008943], [5.742853, -0.048026, 0.009169], [7.107311, 4.163289, 2.00641], [4.314261, -1.461079, 1.94139], [4.333326, 1.360175, 2.020177], [7.146324, -1.497476, 2.009937], [4.302639, 7.035187, 2.024901], [8.488591, 5.569226, 3.931403], [5.744297, -0.129272, 3.93784], [0.043041, -0.040586, 4.216668], [5.746322, 5.626594, 3.913934], [2.93288, -0.048395, 3.943177], [5.899745, 0.95525, 14.237411], [5.278394, 4.832426, 14.270961], [1.896775, 0.385788, 14.284026], [4.202211, -1.366519, 14.552773], [9.31757, 5.413468, 14.23656], [5.049655, 6.865547, 12.361084], [7.265479, 5.185609, 12.360323], [3.904302, 0.606644, 12.350438], [6.117806, -1.0661, 12.347116], [-0.046789, 0.083527, 12.272505], [4.159391, -1.35309, 10.329839], [9.243806, 5.444717, 10.345967], [5.849484, 0.910928, 10.352587], [5.260345, 4.903474, 10.330845], [1.943548, 0.368995, 10.339971], [6.083214, -1.112411, 8.301022], [5.509523, 2.960058, 8.37456], [5.027286, 6.869381, 8.295269], [7.230835, 5.171405, 8.294729], [3.915892, 0.599472, 8.309144], [5.167852, 4.865014, 6.350997], [1.918607, 0.363604, 6.348256], [4.175126, -1.422914, 6.071144], [9.293238, 5.422434, 6.405441], [5.774665, 0.923205, 6.309182]]}}], "run_times": ["r²SCAN equation of state in the DFT code (1 atoms): 5 s on 16 vCPUs (AMD EPYC).", "vibrations with the learned potential PET-OMat (108 atoms): 67 s on 16 vCPUs (Intel Xeon).", "search for sites, and vibrations, with the learned potential PET-OMat, 4 runs (88 to 108 atoms): 92 to 311 s each on 16 vCPUs (AMD EPYC, Intel Xeon).", "r²SCAN relaxation, 15 runs (88 to 108 atoms): 35 to 796 s each on 16 vCPUs (AMD EPYC, Intel Xeon).", "search for the boundary's structure with the learned potential PET-OMat, 3 runs (88 to 100 atoms): 37 to 52 s each on 16 vCPUs (Intel Xeon)."]}